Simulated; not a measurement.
{"series": "Quadrupole couplings: added H atoms in amorphous In–Ga oxide (In:Ga = 2:1)", "what_changes": "the site", "about": "These values are gathered from the members' own records, and the series may have further members that aren't given here. A pair of members is compared in the methods that have both. The methods disagree on it if two put it in opposite orders, each by more than any stated margin, and it's otherwise too close to tell if one is within that margin. Signs are counted likewise. A percentage is null where the mean size is within the margin. Agreement between methods doesn't show that they're right.", "quantities": [{"quantity": "the size of ⁷¹Ga's C_Q at the most changed metal within 4 Å at charge +1, in MHz", "methods_and_checks": ["Plane-wave PAW DFT in VASP 6.6.1, with the potentials In_d, Ga_d_GW, Zn, O and H, at 450 eV, in a periodic amorphous cell of about 72 metal atoms, made self-consistent at the one k-point (¼, ¼, ¼). Each run begins with a rough one in PBEsol, which in a charged cell gives a BRMIX warning, as it starts from neutral atoms. Every run is a single point at a structure that r²SCAN relaxed in our DFT code, in a cell that a learned potential had quenched. A defect's structure is a minimum from a search about one site. It needn't be the lowest there, nor its charge the stable one. The cell has one defect for about 100 O, and a uniform background cancels any charge. Its O are matched to the perfect film's by the least movement, which also names any vacant site, and a distance from the defect is from the nearest of that site and its H. r²SCAN and LAK are meta-GGAs, and HSE06 is a screened hybrid. A quadrupole coupling, as NMR sees it, is C_Q = eQV_zz/h, where V_zz is the largest principal value in size of the electric field gradient at the nucleus, with the atoms at rest and no spin. η is that tensor's asymmetry, from 0 to 1, and near 1 the sign of C_Q means little. Q is 2.85783 for ²H, −25.58 for ¹⁷O, 772 for ¹¹⁵In, 107 for ⁷¹Ga and 122 for ⁶⁷Zn, in mb (Pyykkö, Mol. Phys. 116, 1328, 2018), the last good to 8%. The cores are frozen, so their polarisation is left out. The atoms described are any H, any hydroxyl's O, the nearest metal to any H on metal and, where electrons are trapped, the nearby metal or pair of metals whose spheres gain most s electrons in r²SCAN. Beside an H, those must also match the metals that hold the electrons in our DFT code. If that leaves no O or no metal, the most changed one is added, which is that within 4 Å whose 1s level the defect moves most, up or down. In, Ga and Zn count as bonded to O within 2.65, 2.35 and 2.5 Å, and to H within 2.45, 2.2 and 2.25, and H to O within 1.3. Against PySCF's r²SCAN with all electrons in 11 small molecules, the gradients at In, Ga and Zn were on average 10 to 12% too small with the usual potentials, and 2 to 4% with semicore ones, which free the next s and p shells. With either they were about 4% too small at O, and 3% too large at H. In four cells of amorphous InGaZnO₄, semicore potentials raised In's by 10%, Ga's by 9% and Zn's by 4%. No value here is corrected for that. In five defects' cells with the usual potentials, a cutoff of 600 eV or four k-points moved an element's in r²SCAN by under 1% on average. No larger cell was tried, and no second code has repeated a film. Against seven measured couplings of Zn, Ga and O in crystalline oxides and hydroxides, r²SCAN's median miss was 20%, which misses our bar of 15%, LAK's 20% and HSE06's 18%. r²SCAN's were 20 to 26% too small at three Ga, 43% at the one Zn, and up to 17% too large at three O. With semicore potentials, which we tried afterwards, its median miss was 18%. We found none at In or H, or in a film."], "members": [{"member": "cell 1, site 125, Ga 54 (4 O)", "r²SCAN": 14.5, "LAK": 14.5, "HSE06": 15.2}, {"member": "cell 2, site 104, Ga 53 (6 O)", "r²SCAN": 25.2, "LAK": 25.7, "HSE06": 26.1}, {"member": "cell 3, site 110, Ga 56 (4 O)", "r²SCAN": 21.1, "LAK": 21.2, "HSE06": 22.1}, {"member": "cell 3, site 146, Ga 64 (6 O)", "r²SCAN": 20.1, "LAK": 20.4, "HSE06": 20.7}, {"member": "cell 4, site 80, Ga 51 (6 O)", "r²SCAN": 27.1, "LAK": 27.5, "HSE06": 27.8}, {"member": "cell 5, site 123, Ga 67 (4 O)", "r²SCAN": 20.4, "LAK": 20.5, "HSE06": 21.3}, {"member": "cell 5, site 160, Ga 64 (5 O)", "r²SCAN": 26.4, "LAK": 26.8, "HSE06": 27.3}, {"member": "cell 5, site 170, Ga 70 (4 O)", "note": "Its form lies over another that a wider search found at its site.", "r²SCAN": 16.2, "LAK": 16.4, "HSE06": 17.0}, {"member": "cell 5, site 170, from a later search, Ga 70 (4 O)", "note": "Its form leaves a lasting rearrangement of the film.", "r²SCAN": 17.8, "LAK": 17.9, "HSE06": 18.5}, {"member": "cell 6, site 115, Ga 57 (5 O)", "r²SCAN": 21.7, "LAK": 22.1, "HSE06": 22.5}, {"member": "cell 6, site 78, Ga 65 (4 O)", "r²SCAN": 16.7, "LAK": 16.8, "HSE06": 17.4}, {"member": "cell 7, site 137, Ga 68 (4 O)", "r²SCAN": 25.6, "LAK": 25.8, "HSE06": 26.7}, {"member": "cell 7, site 161, Ga 63 (5 O)", "r²SCAN": 20.3, "LAK": 20.3, "HSE06": 21.0}, {"member": "cell 7, site 164, Ga 54 (5 O)", "r²SCAN": 21.7, "LAK": 21.9, "HSE06": 22.3}], "agreement": {"margin": 0.2, "all methods": {"on_each_member's_sign": {"agree": 14, "disagree": 0}, "on_each_pair's_order": {"agree": 85, "disagree": 0, "too_close_to_tell": 6}}, "LAK against r²SCAN": {"on_each_member's_sign": {"agree": 14, "disagree": 0}, "on_each_pair's_order": {"agree": 86, "disagree": 0, "too_close_to_tell": 5}, "mean_difference": 0.214, "mean_absolute_difference_as_percent_of_the_mean_size": 1.0, "mean_absolute_difference_in_changes_between_members_as_percent_of_their_mean_size": 4.0}, "HSE06 against r²SCAN": {"on_each_member's_sign": {"agree": 14, "disagree": 0}, "on_each_pair's_order": {"agree": 87, "disagree": 0, "too_close_to_tell": 4}, "mean_difference": 0.793, "mean_absolute_difference_as_percent_of_the_mean_size": 3.8, "mean_absolute_difference_in_changes_between_members_as_percent_of_their_mean_size": 3.7}}}, {"quantity": "the size of ⁷¹Ga's C_Q at the nearest metal to an H on metal at charge −1, in MHz", "methods_and_checks": ["Plane-wave PAW DFT in VASP 6.6.1, with the potentials In_d, Ga_d_GW, Zn, O and H, at 450 eV, in a periodic amorphous cell of about 72 metal atoms, made self-consistent at the one k-point (¼, ¼, ¼). Each run begins with a rough one in PBEsol, which in a charged cell gives a BRMIX warning, as it starts from neutral atoms. Every run is a single point at a structure that r²SCAN relaxed in our DFT code, in a cell that a learned potential had quenched. A defect's structure is a minimum from a search about one site. It needn't be the lowest there, nor its charge the stable one. The cell has one defect for about 100 O, and a uniform background cancels any charge. Its O are matched to the perfect film's by the least movement, which also names any vacant site, and a distance from the defect is from the nearest of that site and its H. r²SCAN and LAK are meta-GGAs, and HSE06 is a screened hybrid. A quadrupole coupling, as NMR sees it, is C_Q = eQV_zz/h, where V_zz is the largest principal value in size of the electric field gradient at the nucleus, with the atoms at rest and no spin. η is that tensor's asymmetry, from 0 to 1, and near 1 the sign of C_Q means little. Q is 2.85783 for ²H, −25.58 for ¹⁷O, 772 for ¹¹⁵In, 107 for ⁷¹Ga and 122 for ⁶⁷Zn, in mb (Pyykkö, Mol. Phys. 116, 1328, 2018), the last good to 8%. The cores are frozen, so their polarisation is left out. The atoms described are any H, any hydroxyl's O, the nearest metal to any H on metal and, where electrons are trapped, the nearby metal or pair of metals whose spheres gain most s electrons in r²SCAN. Beside an H, those must also match the metals that hold the electrons in our DFT code. If that leaves no O or no metal, the most changed one is added, which is that within 4 Å whose 1s level the defect moves most, up or down. In, Ga and Zn count as bonded to O within 2.65, 2.35 and 2.5 Å, and to H within 2.45, 2.2 and 2.25, and H to O within 1.3. Against PySCF's r²SCAN with all electrons in 11 small molecules, the gradients at In, Ga and Zn were on average 10 to 12% too small with the usual potentials, and 2 to 4% with semicore ones, which free the next s and p shells. With either they were about 4% too small at O, and 3% too large at H. In four cells of amorphous InGaZnO₄, semicore potentials raised In's by 10%, Ga's by 9% and Zn's by 4%. No value here is corrected for that. In five defects' cells with the usual potentials, a cutoff of 600 eV or four k-points moved an element's in r²SCAN by under 1% on average. No larger cell was tried, and no second code has repeated a film. Against seven measured couplings of Zn, Ga and O in crystalline oxides and hydroxides, r²SCAN's median miss was 20%, which misses our bar of 15%, LAK's 20% and HSE06's 18%. r²SCAN's were 20 to 26% too small at three Ga, 43% at the one Zn, and up to 17% too large at three O. With semicore potentials, which we tried afterwards, its median miss was 18%. We found none at In or H, or in a film."], "members": [{"member": "cell 1, site 125, Ga 62 (5 O and 1 H)", "note": "Its form is of a sort that usually isn't the lowest at this charge.", "r²SCAN": 12.1, "LAK": 12.1, "HSE06": 12.8}, {"member": "cell 1, site 159, Ga 70 (3 O and 1 H)", "note": "Its form leaves a lasting rearrangement of the film. Its form is of a sort that usually isn't the lowest at this charge.", "r²SCAN": 22.5, "LAK": 22.5, "HSE06": 23.1}, {"member": "cell 4, site 168, Ga 69 (4 O and 1 H)", "note": "Its form is of a sort that usually isn't the lowest at this charge.", "r²SCAN": 12.5, "LAK": 12.6, "HSE06": 12.9}, {"member": "cell 4, site 85, Ga 70 (4 O and 1 H)", "note": "Its form is of a sort that usually isn't the lowest at this charge. Its form relaxes to another structure in HSE06.", "r²SCAN": 7.4, "LAK": 7.3, "HSE06": 7.8}, {"member": "cell 4, site 86, Ga 65 (4 O and 1 H)", "note": "Its form is of a sort that usually isn't the lowest at this charge. Its form relaxes to another structure in HSE06.", "r²SCAN": 27.3, "LAK": 27.7, "HSE06": 28.0}, {"member": "cell 5, site 170, Ga 60 (4 O and 1 H)", "note": "Its form is of a sort that usually isn't the lowest at this charge.", "r²SCAN": 10.9, "LAK": 10.9, "HSE06": 11.0}, {"member": "cell 6, site 115, Ga 58 (3 O and 1 H)", "note": "Its form leaves a lasting rearrangement of the film. Its form is of a sort that usually isn't the lowest at this charge.", "r²SCAN": 22.6, "LAK": 22.5, "HSE06": 23.1}, {"member": "cell 6, site 78, Ga 57 (3 O and 1 H)", "note": "Its form leaves a lasting rearrangement of the film. Its form is of a sort that usually isn't the lowest at this charge.", "r²SCAN": 29.1, "LAK": 29.2, "HSE06": 29.8}, {"member": "cell 7, site 147, Ga 63 (3 O and 1 H)", "note": "Its form is of a sort that usually isn't the lowest at this charge.", "r²SCAN": 21.7, "LAK": 22.1, "HSE06": 22.4}, {"member": "cell 7, site 164, Ga 60 (3 O and 1 H)", "note": "Its form is of a sort that usually isn't the lowest at this charge.", "r²SCAN": 10.0, "LAK": 9.8, "HSE06": 10.2}, {"member": "cell 8, site 99, Ga 62 (4 O and 1 H)", "note": "Its form is of a sort that usually isn't the lowest at this charge.", "r²SCAN": 11.3, "LAK": 11.4, "HSE06": 11.5}], "agreement": {"margin": 0.2, "all methods": {"on_each_member's_sign": {"agree": 11, "disagree": 0}, "on_each_pair's_order": {"agree": 53, "disagree": 0, "too_close_to_tell": 2}}, "LAK against r²SCAN": {"on_each_member's_sign": {"agree": 11, "disagree": 0}, "on_each_pair's_order": {"agree": 54, "disagree": 0, "too_close_to_tell": 1}, "mean_difference": 0.0636, "mean_absolute_difference_as_percent_of_the_mean_size": 0.8, "mean_absolute_difference_in_changes_between_members_as_percent_of_their_mean_size": 2.4}, "HSE06 against r²SCAN": {"on_each_member's_sign": {"agree": 11, "disagree": 0}, "on_each_pair's_order": {"agree": 53, "disagree": 0, "too_close_to_tell": 2}, "mean_difference": 0.473, "mean_absolute_difference_as_percent_of_the_mean_size": 2.8, "mean_absolute_difference_in_changes_between_members_as_percent_of_their_mean_size": 3.0}}}, {"quantity": "the size of ⁷¹Ga's C_Q at a metal with a share of the trapped electrons at charge −1 (with two electrons trapped on metals), in MHz", "methods_and_checks": ["Plane-wave PAW DFT in VASP 6.6.1, with the potentials In_d, Ga_d_GW, Zn, O and H, at 450 eV, in a periodic amorphous cell of about 72 metal atoms, made self-consistent at the one k-point (¼, ¼, ¼). Each run begins with a rough one in PBEsol, which in a charged cell gives a BRMIX warning, as it starts from neutral atoms. Every run is a single point at a structure that r²SCAN relaxed in our DFT code, in a cell that a learned potential had quenched. A defect's structure is a minimum from a search about one site. It needn't be the lowest there, nor its charge the stable one. The cell has one defect for about 100 O, and a uniform background cancels any charge. Its O are matched to the perfect film's by the least movement, which also names any vacant site, and a distance from the defect is from the nearest of that site and its H. r²SCAN and LAK are meta-GGAs, and HSE06 is a screened hybrid. A quadrupole coupling, as NMR sees it, is C_Q = eQV_zz/h, where V_zz is the largest principal value in size of the electric field gradient at the nucleus, with the atoms at rest and no spin. η is that tensor's asymmetry, from 0 to 1, and near 1 the sign of C_Q means little. Q is 2.85783 for ²H, −25.58 for ¹⁷O, 772 for ¹¹⁵In, 107 for ⁷¹Ga and 122 for ⁶⁷Zn, in mb (Pyykkö, Mol. Phys. 116, 1328, 2018), the last good to 8%. The cores are frozen, so their polarisation is left out. The atoms described are any H, any hydroxyl's O, the nearest metal to any H on metal and, where electrons are trapped, the nearby metal or pair of metals whose spheres gain most s electrons in r²SCAN. Beside an H, those must also match the metals that hold the electrons in our DFT code. If that leaves no O or no metal, the most changed one is added, which is that within 4 Å whose 1s level the defect moves most, up or down. In, Ga and Zn count as bonded to O within 2.65, 2.35 and 2.5 Å, and to H within 2.45, 2.2 and 2.25, and H to O within 1.3. Against PySCF's r²SCAN with all electrons in 11 small molecules, the gradients at In, Ga and Zn were on average 10 to 12% too small with the usual potentials, and 2 to 4% with semicore ones, which free the next s and p shells. With either they were about 4% too small at O, and 3% too large at H. In four cells of amorphous InGaZnO₄, semicore potentials raised In's by 10%, Ga's by 9% and Zn's by 4%. No value here is corrected for that. In five defects' cells with the usual potentials, a cutoff of 600 eV or four k-points moved an element's in r²SCAN by under 1% on average. No larger cell was tried, and no second code has repeated a film. Against seven measured couplings of Zn, Ga and O in crystalline oxides and hydroxides, r²SCAN's median miss was 20%, which misses our bar of 15%, LAK's 20% and HSE06's 18%. r²SCAN's were 20 to 26% too small at three Ga, 43% at the one Zn, and up to 17% too large at three O. With semicore potentials, which we tried afterwards, its median miss was 18%. We found none at In or H, or in a film."], "members": [{"member": "cell 1, site 125, Ga 66 (3 O)", "note": "Its form is shallow in r²SCAN, and may ionise in a larger cell. Its form leaves a lasting rearrangement of the film. Its form is of a sort that in HSE06 is almost never as stable as charge +1, except in Ga-rich films with no In.", "r²SCAN": 15.4, "LAK": 17.6, "HSE06": 16.7}, {"member": "cell 1, site 159, Ga 53 (3 O)", "note": "Its form is shallow in r²SCAN, and may ionise in a larger cell. Its form is of a sort that in HSE06 is almost never as stable as charge +1, except in Ga-rich films with no In.", "r²SCAN": 18.9, "LAK": 21.0, "HSE06": 20.9}, {"member": "cell 2, site 101, Ga 49 (3 O)", "note": "Its form is shallow in r²SCAN, and may ionise in a larger cell. Its form lies over another that a wider search found at its site. Its form is of a sort that in HSE06 is almost never as stable as charge +1, except in Ga-rich films with no In. Its form relaxes to another structure in HSE06.", "r²SCAN": 21.3, "LAK": 22.3, "HSE06": 22.5}, {"member": "cell 4, site 168, Ga 50 (4 O)", "note": "Its form is shallow in r²SCAN, and may ionise in a larger cell. Its form leaves a lasting rearrangement of the film. Its form is of a sort that in HSE06 is almost never as stable as charge +1, except in Ga-rich films with no In.", "r²SCAN": 5.5, "LAK": 6.5, "HSE06": 6.0}, {"member": "cell 5, site 160, Ga 67 (3 O)", "note": "Its form is shallow in r²SCAN, and may ionise in a larger cell. Its form is of a sort that in HSE06 is almost never as stable as charge +1, except in Ga-rich films with no In.", "r²SCAN": 33.0, "LAK": 32.6, "HSE06": 33.8}, {"member": "cell 5, site 170, Ga 68 (4 O)", "note": "Its form is shallow in r²SCAN, and may ionise in a larger cell. Its form leaves a lasting rearrangement of the film. Its form is of a sort that in HSE06 is almost never as stable as charge +1, except in Ga-rich films with no In.", "r²SCAN": 9.9, "LAK": 9.3, "HSE06": 10.1}, {"member": "cell 6, site 137, Ga 51 (3 O)", "note": "Its form leaves a lasting rearrangement of the film. Its form lies over another that a wider search found at its site. Its form is of a sort that in HSE06 is almost never as stable as charge +1, except in Ga-rich films with no In.", "r²SCAN": 15.9, "LAK": 16.3, "HSE06": 16.6}, {"member": "cell 6, site 78, Ga 57 (3 O)", "note": "Its form leaves a lasting rearrangement of the film. Its form is of a sort that in HSE06 is almost never as stable as charge +1, except in Ga-rich films with no In.", "r²SCAN": 17.0, "LAK": 19.4, "HSE06": 18.2}, {"member": "cell 7, site 137, Ga 51 (3 O)", "note": "Its form is of a sort that in HSE06 is almost never as stable as charge +1, except in Ga-rich films with no In.", "r²SCAN": 28.6, "LAK": 30.6, "HSE06": 29.8}, {"member": "cell 8, site 176, Ga 50 (3 O)", "note": "Its form leaves a lasting rearrangement of the film. Its form lies over another that a wider search found at its site. Its form is of a sort that in HSE06 is almost never as stable as charge +1, except in Ga-rich films with no In.", "r²SCAN": 8.3, "LAK": 8.9, "HSE06": 8.5}], "agreement": {"margin": 0.2, "all methods": {"on_each_member's_sign": {"agree": 10, "disagree": 0}, "on_each_pair's_order": {"agree": 44, "disagree": 1}}, "LAK against r²SCAN": {"on_each_member's_sign": {"agree": 10, "disagree": 0}, "on_each_pair's_order": {"agree": 44, "disagree": 1}, "mean_difference": 1.07, "mean_absolute_difference_as_percent_of_the_mean_size": 7.3, "mean_absolute_difference_in_changes_between_members_as_percent_of_their_mean_size": 12.6}, "HSE06 against r²SCAN": {"on_each_member's_sign": {"agree": 10, "disagree": 0}, "on_each_pair's_order": {"agree": 44, "disagree": 0, "too_close_to_tell": 1}, "mean_difference": 0.93, "mean_absolute_difference_as_percent_of_the_mean_size": 5.4, "mean_absolute_difference_in_changes_between_members_as_percent_of_their_mean_size": 6.4}}}, {"quantity": "the size of ²H's C_Q at a hydroxyl's H at charge −1 (with two electrons trapped on metals), in MHz", "methods_and_checks": ["Plane-wave PAW DFT in VASP 6.6.1, with the potentials In_d, Ga_d_GW, Zn, O and H, at 450 eV, in a periodic amorphous cell of about 72 metal atoms, made self-consistent at the one k-point (¼, ¼, ¼). Each run begins with a rough one in PBEsol, which in a charged cell gives a BRMIX warning, as it starts from neutral atoms. Every run is a single point at a structure that r²SCAN relaxed in our DFT code, in a cell that a learned potential had quenched. A defect's structure is a minimum from a search about one site. It needn't be the lowest there, nor its charge the stable one. The cell has one defect for about 100 O, and a uniform background cancels any charge. Its O are matched to the perfect film's by the least movement, which also names any vacant site, and a distance from the defect is from the nearest of that site and its H. r²SCAN and LAK are meta-GGAs, and HSE06 is a screened hybrid. A quadrupole coupling, as NMR sees it, is C_Q = eQV_zz/h, where V_zz is the largest principal value in size of the electric field gradient at the nucleus, with the atoms at rest and no spin. η is that tensor's asymmetry, from 0 to 1, and near 1 the sign of C_Q means little. Q is 2.85783 for ²H, −25.58 for ¹⁷O, 772 for ¹¹⁵In, 107 for ⁷¹Ga and 122 for ⁶⁷Zn, in mb (Pyykkö, Mol. Phys. 116, 1328, 2018), the last good to 8%. The cores are frozen, so their polarisation is left out. The atoms described are any H, any hydroxyl's O, the nearest metal to any H on metal and, where electrons are trapped, the nearby metal or pair of metals whose spheres gain most s electrons in r²SCAN. Beside an H, those must also match the metals that hold the electrons in our DFT code. If that leaves no O or no metal, the most changed one is added, which is that within 4 Å whose 1s level the defect moves most, up or down. In, Ga and Zn count as bonded to O within 2.65, 2.35 and 2.5 Å, and to H within 2.45, 2.2 and 2.25, and H to O within 1.3. Against PySCF's r²SCAN with all electrons in 11 small molecules, the gradients at In, Ga and Zn were on average 10 to 12% too small with the usual potentials, and 2 to 4% with semicore ones, which free the next s and p shells. With either they were about 4% too small at O, and 3% too large at H. In four cells of amorphous InGaZnO₄, semicore potentials raised In's by 10%, Ga's by 9% and Zn's by 4%. No value here is corrected for that. In five defects' cells with the usual potentials, a cutoff of 600 eV or four k-points moved an element's in r²SCAN by under 1% on average. No larger cell was tried, and no second code has repeated a film. Against seven measured couplings of Zn, Ga and O in crystalline oxides and hydroxides, r²SCAN's median miss was 20%, which misses our bar of 15%, LAK's 20% and HSE06's 18%. r²SCAN's were 20 to 26% too small at three Ga, 43% at the one Zn, and up to 17% too large at three O. With semicore potentials, which we tried afterwards, its median miss was 18%. We found none at In or H, or in a film."], "members": [{"member": "cell 1, site 125, H 180 (In2)", "note": "Its form is shallow in r²SCAN, and may ionise in a larger cell. Its form leaves a lasting rearrangement of the film. Its form is of a sort that in HSE06 is almost never as stable as charge +1, except in Ga-rich films with no In.", "r²SCAN": 0.195, "LAK": 0.192, "HSE06": 0.196}, {"member": "cell 1, site 134, H 180 (In2Ga)", "note": "Its form is of a sort that in HSE06 is almost never as stable as charge +1, except in Ga-rich films with no In. Its form relaxes to another structure in HSE06.", "r²SCAN": 0.18, "LAK": 0.177, "HSE06": 0.181}, {"member": "cell 1, site 159, H 180 (In2Ga)", "note": "Its form is shallow in r²SCAN, and may ionise in a larger cell. Its form is of a sort that in HSE06 is almost never as stable as charge +1, except in Ga-rich films with no In.", "r²SCAN": 0.175, "LAK": 0.173, "HSE06": 0.176}, {"member": "cell 1, site 177, H 180 (InGa)", "note": "Its form is of a sort that in HSE06 is almost never as stable as charge +1, except in Ga-rich films with no In.", "r²SCAN": 0.287, "LAK": 0.287, "HSE06": 0.289}, {"member": "cell 2, site 101, H 180 (In2)", "note": "Its form is shallow in r²SCAN, and may ionise in a larger cell. Its form lies over another that a wider search found at its site. Its form is of a sort that in HSE06 is almost never as stable as charge +1, except in Ga-rich films with no In. Its form relaxes to another structure in HSE06.", "r²SCAN": 0.296, "LAK": 0.297, "HSE06": 0.299}, {"member": "cell 2, site 104, H 180 (In2Ga)", "note": "Its form is of a sort that in HSE06 is almost never as stable as charge +1, except in Ga-rich films with no In.", "r²SCAN": 0.156, "LAK": 0.151, "HSE06": 0.157}, {"member": "cell 2, site 110, H 180 (InGa)", "note": "Its form is shallow in r²SCAN, and may ionise in a larger cell. Its form leaves a lasting rearrangement of the film. Its form lies over another that a wider search found at its site. Its form is of a sort that in HSE06 is almost never as stable as charge +1, except in Ga-rich films with no In.", "r²SCAN": 0.253, "LAK": 0.252, "HSE06": 0.254}, {"member": "cell 2, site 149, H 180 (In3)", "note": "Its form is of a sort that in HSE06 is almost never as stable as charge +1, except in Ga-rich films with no In.", "r²SCAN": 0.18, "LAK": 0.177, "HSE06": 0.181}, {"member": "cell 3, site 110, H 180 (In3)", "note": "Its form is shallow in r²SCAN, and may ionise in a larger cell. Its form lies over another that a wider search found at its site. Its form is of a sort that in HSE06 is almost never as stable as charge +1, except in Ga-rich films with no In. Its form relaxes to another structure in HSE06.", "r²SCAN": 0.238, "LAK": 0.234, "HSE06": 0.239}, {"member": "cell 3, site 124, H 180 (In2Ga)", "note": "Its form is shallow in r²SCAN, and may ionise in a larger cell. Its form leaves a lasting rearrangement of the film. Its form is of a sort that in HSE06 is almost never as stable as charge +1, except in Ga-rich films with no In.", "r²SCAN": 0.28, "LAK": 0.28, "HSE06": 0.282}, {"member": "cell 3, site 146, H 180 (In2Ga)", "note": "Its form is shallow in r²SCAN, and may ionise in a larger cell. Its form is of a sort that in HSE06 is almost never as stable as charge +1, except in Ga-rich films with no In.", "r²SCAN": 0.249, "LAK": 0.248, "HSE06": 0.25}, {"member": "cell 3, site 81, H 180 (In2Ga)", "note": "Its form leaves a lasting rearrangement of the film. Its form is of a sort that in HSE06 is almost never as stable as charge +1, except in Ga-rich films with no In.", "r²SCAN": 0.257, "LAK": 0.256, "HSE06": 0.258}, {"member": "cell 4, site 168, H 180 (InGa)", "note": "Its form is shallow in r²SCAN, and may ionise in a larger cell. Its form leaves a lasting rearrangement of the film. Its form is of a sort that in HSE06 is almost never as stable as charge +1, except in Ga-rich films with no In.", "r²SCAN": 0.24, "LAK": 0.238, "HSE06": 0.241}, {"member": "cell 4, site 80, H 180 (In2Ga)", "note": "Its form is shallow in r²SCAN, and may ionise in a larger cell. Its form is of a sort that in HSE06 is almost never as stable as charge +1, except in Ga-rich films with no In. Its form relaxes to another structure in HSE06.", "r²SCAN": 0.238, "LAK": 0.236, "HSE06": 0.239}, {"member": "cell 4, site 85, H 180 (In2Ga)", "note": "Its form is shallow in r²SCAN, and may ionise in a larger cell. Its form is of a sort that in HSE06 is almost never as stable as charge +1, except in Ga-rich films with no In.", "r²SCAN": 0.256, "LAK": 0.256, "HSE06": 0.258}, {"member": "cell 4, site 86, H 180 (InGa)", "note": "Its form is of a sort that in HSE06 is almost never as stable as charge +1, except in Ga-rich films with no In.", "r²SCAN": 0.206, "LAK": 0.204, "HSE06": 0.206}, {"member": "cell 5, site 123, H 180 (In3)", "note": "Its form is shallow in r²SCAN, and may ionise in a larger cell. Its form leaves a lasting rearrangement of the film. Its form is of a sort that in HSE06 is almost never as stable as charge +1, except in Ga-rich films with no In.", "r²SCAN": 0.294, "LAK": 0.294, "HSE06": 0.296}, {"member": "cell 5, site 131, H 180 (In2)", "note": "Its form leaves a lasting rearrangement of the film. Its form is of a sort that in HSE06 is almost never as stable as charge +1, except in Ga-rich films with no In.", "r²SCAN": 0.296, "LAK": 0.297, "HSE06": 0.297}, {"member": "cell 5, site 160, H 180 (In3)", "note": "Its form is shallow in r²SCAN, and may ionise in a larger cell. Its form is of a sort that in HSE06 is almost never as stable as charge +1, except in Ga-rich films with no In.", "r²SCAN": 0.208, "LAK": 0.206, "HSE06": 0.209}, {"member": "cell 5, site 170, H 180 (In2Ga)", "note": "Its form is shallow in r²SCAN, and may ionise in a larger cell. Its form leaves a lasting rearrangement of the film. Its form is of a sort that in HSE06 is almost never as stable as charge +1, except in Ga-rich films with no In.", "r²SCAN": 0.238, "LAK": 0.237, "HSE06": 0.24}, {"member": "cell 6, site 115, H 180 (In3)", "note": "Its form is shallow in r²SCAN, and may ionise in a larger cell. Its form is of a sort that in HSE06 is almost never as stable as charge +1, except in Ga-rich films with no In.", "r²SCAN": 0.216, "LAK": 0.214, "HSE06": 0.217}, {"member": "cell 6, site 120, H 180 (In2)", "note": "Its form leaves a lasting rearrangement of the film. Its form lies over another that a wider search found at its site. Its form is of a sort that in HSE06 is almost never as stable as charge +1, except in Ga-rich films with no In.", "r²SCAN": 0.293, "LAK": 0.293, "HSE06": 0.295}, {"member": "cell 6, site 120, from a search of the whole cell, H 180 (In2)", "note": "Its form leaves a lasting rearrangement of the film. Its form is of a sort that in HSE06 is almost never as stable as charge +1, except in Ga-rich films with no In.", "r²SCAN": 0.276, "LAK": 0.276, "HSE06": 0.278}, {"member": "cell 6, site 137, H 180 (In3)", "note": "Its form leaves a lasting rearrangement of the film. Its form lies over another that a wider search found at its site. Its form is of a sort that in HSE06 is almost never as stable as charge +1, except in Ga-rich films with no In.", "r²SCAN": 0.244, "LAK": 0.243, "HSE06": 0.245}, {"member": "cell 6, site 78, H 180 (In3)", "note": "Its form leaves a lasting rearrangement of the film. Its form is of a sort that in HSE06 is almost never as stable as charge +1, except in Ga-rich films with no In.", "r²SCAN": 0.231, "LAK": 0.229, "HSE06": 0.232}, {"member": "cell 7, site 137, H 180 (In3)", "note": "Its form is of a sort that in HSE06 is almost never as stable as charge +1, except in Ga-rich films with no In.", "r²SCAN": 0.27, "LAK": 0.269, "HSE06": 0.272}, {"member": "cell 7, site 147, H 180 (In2Ga)", "note": "Its form is shallow in r²SCAN, and may ionise in a larger cell. Its form is of a sort that in HSE06 is almost never as stable as charge +1, except in Ga-rich films with no In.", "r²SCAN": 0.292, "LAK": 0.293, "HSE06": 0.294}, {"member": "cell 7, site 161, H 180 (In3)", "note": "Its form is of a sort that in HSE06 is almost never as stable as charge +1, except in Ga-rich films with no In.", "r²SCAN": 0.278, "LAK": 0.278, "HSE06": 0.279}, {"member": "cell 7, site 164, H 180 (In3)", "note": "Its form leaves a lasting rearrangement of the film. Its form is of a sort that in HSE06 is almost never as stable as charge +1, except in Ga-rich films with no In.", "r²SCAN": 0.259, "LAK": 0.258, "HSE06": 0.262}, {"member": "cell 8, site 142, H 180 (In3)", "note": "Its form is shallow in r²SCAN, and may ionise in a larger cell. Its form leaves a lasting rearrangement of the film. Its form is of a sort that in HSE06 is almost never as stable as charge +1, except in Ga-rich films with no In.", "r²SCAN": 0.244, "LAK": 0.243, "HSE06": 0.247}, {"member": "cell 8, site 146, H 180 (In3)", "note": "Its form is shallow in r²SCAN, and may ionise in a larger cell. Its form is of a sort that in HSE06 is almost never as stable as charge +1, except in Ga-rich films with no In.", "r²SCAN": 0.256, "LAK": 0.254, "HSE06": 0.258}, {"member": "cell 8, site 176, H 180 (In3)", "note": "Its form leaves a lasting rearrangement of the film. Its form lies over another that a wider search found at its site. Its form is of a sort that in HSE06 is almost never as stable as charge +1, except in Ga-rich films with no In.", "r²SCAN": 0.213, "LAK": 0.21, "HSE06": 0.214}, {"member": "cell 8, site 99, H 180 (In3)", "note": "Its form is of a sort that in HSE06 is almost never as stable as charge +1, except in Ga-rich films with no In.", "r²SCAN": 0.168, "LAK": 0.163, "HSE06": 0.168}], "agreement": {"margin": 0.002, "all methods": {"on_each_member's_sign": {"agree": 33, "disagree": 0}, "on_each_pair's_order": {"agree": 504, "disagree": 0, "too_close_to_tell": 24}}, "LAK against r²SCAN": {"on_each_member's_sign": {"agree": 33, "disagree": 0}, "on_each_pair's_order": {"agree": 505, "disagree": 0, "too_close_to_tell": 23}, "mean_difference": -0.00142, "mean_absolute_difference_as_percent_of_the_mean_size": 0.7, "mean_absolute_difference_in_changes_between_members_as_percent_of_their_mean_size": 3.7}, "HSE06 against r²SCAN": {"on_each_member's_sign": {"agree": 33, "disagree": 0}, "on_each_pair's_order": {"agree": 506, "disagree": 0, "too_close_to_tell": 22}, "mean_difference": 0.00142, "mean_absolute_difference_as_percent_of_the_mean_size": 0.6, "mean_absolute_difference_in_changes_between_members_as_percent_of_their_mean_size": 1.7}}}, {"quantity": "the size of ²H's C_Q at an H on metal at charge −1, in MHz", "methods_and_checks": ["Plane-wave PAW DFT in VASP 6.6.1, with the potentials In_d, Ga_d_GW, Zn, O and H, at 450 eV, in a periodic amorphous cell of about 72 metal atoms, made self-consistent at the one k-point (¼, ¼, ¼). Each run begins with a rough one in PBEsol, which in a charged cell gives a BRMIX warning, as it starts from neutral atoms. Every run is a single point at a structure that r²SCAN relaxed in our DFT code, in a cell that a learned potential had quenched. A defect's structure is a minimum from a search about one site. It needn't be the lowest there, nor its charge the stable one. The cell has one defect for about 100 O, and a uniform background cancels any charge. Its O are matched to the perfect film's by the least movement, which also names any vacant site, and a distance from the defect is from the nearest of that site and its H. r²SCAN and LAK are meta-GGAs, and HSE06 is a screened hybrid. A quadrupole coupling, as NMR sees it, is C_Q = eQV_zz/h, where V_zz is the largest principal value in size of the electric field gradient at the nucleus, with the atoms at rest and no spin. η is that tensor's asymmetry, from 0 to 1, and near 1 the sign of C_Q means little. Q is 2.85783 for ²H, −25.58 for ¹⁷O, 772 for ¹¹⁵In, 107 for ⁷¹Ga and 122 for ⁶⁷Zn, in mb (Pyykkö, Mol. Phys. 116, 1328, 2018), the last good to 8%. The cores are frozen, so their polarisation is left out. The atoms described are any H, any hydroxyl's O, the nearest metal to any H on metal and, where electrons are trapped, the nearby metal or pair of metals whose spheres gain most s electrons in r²SCAN. Beside an H, those must also match the metals that hold the electrons in our DFT code. If that leaves no O or no metal, the most changed one is added, which is that within 4 Å whose 1s level the defect moves most, up or down. In, Ga and Zn count as bonded to O within 2.65, 2.35 and 2.5 Å, and to H within 2.45, 2.2 and 2.25, and H to O within 1.3. Against PySCF's r²SCAN with all electrons in 11 small molecules, the gradients at In, Ga and Zn were on average 10 to 12% too small with the usual potentials, and 2 to 4% with semicore ones, which free the next s and p shells. With either they were about 4% too small at O, and 3% too large at H. In four cells of amorphous InGaZnO₄, semicore potentials raised In's by 10%, Ga's by 9% and Zn's by 4%. No value here is corrected for that. In five defects' cells with the usual potentials, a cutoff of 600 eV or four k-points moved an element's in r²SCAN by under 1% on average. No larger cell was tried, and no second code has repeated a film. Against seven measured couplings of Zn, Ga and O in crystalline oxides and hydroxides, r²SCAN's median miss was 20%, which misses our bar of 15%, LAK's 20% and HSE06's 18%. r²SCAN's were 20 to 26% too small at three Ga, 43% at the one Zn, and up to 17% too large at three O. With semicore potentials, which we tried afterwards, its median miss was 18%. We found none at In or H, or in a film."], "members": [{"member": "cell 1, site 125, H 180 (InGa)", "note": "Its form is of a sort that usually isn't the lowest at this charge.", "r²SCAN": 0.068, "LAK": 0.07, "HSE06": 0.07}, {"member": "cell 1, site 134, H 180 (In2)", "note": "Its form leaves a lasting rearrangement of the film. Its form is of a sort that usually isn't the lowest at this charge.", "r²SCAN": 0.07, "LAK": 0.072, "HSE06": 0.072}, {"member": "cell 1, site 159, H 180 (Ga)", "note": "Its form leaves a lasting rearrangement of the film. Its form is of a sort that usually isn't the lowest at this charge.", "r²SCAN": 0.08, "LAK": 0.083, "HSE06": 0.081}, {"member": "cell 1, site 177, H 180 (In2)", "note": "Its form leaves a lasting rearrangement of the film. Its form is of a sort that usually isn't the lowest at this charge.", "r²SCAN": 0.034, "LAK": 0.036, "HSE06": 0.036}, {"member": "cell 2, site 101, H 180 (In3)", "note": "Its form is of a sort that usually isn't the lowest at this charge.", "r²SCAN": 0.043, "LAK": 0.045, "HSE06": 0.045}, {"member": "cell 2, site 104, H 180 (In)", "note": "Its form is of a sort that usually isn't the lowest at this charge.", "r²SCAN": 0.043, "LAK": 0.045, "HSE06": 0.045}, {"member": "cell 2, site 110, H 180 (In2)", "note": "Its form is of a sort that usually isn't the lowest at this charge.", "r²SCAN": 0.05, "LAK": 0.052, "HSE06": 0.051}, {"member": "cell 2, site 149, H 180 (In2)", "note": "Its form leaves a lasting rearrangement of the film. Its form is of a sort that usually isn't the lowest at this charge.", "r²SCAN": 0.046, "LAK": 0.048, "HSE06": 0.047}, {"member": "cell 3, site 110, H 180 (In2)", "note": "Its form is of a sort that usually isn't the lowest at this charge.", "r²SCAN": 0.088, "LAK": 0.091, "HSE06": 0.09}, {"member": "cell 3, site 124, H 180 (In2)", "note": "Its form is of a sort that usually isn't the lowest at this charge.", "r²SCAN": 0.056, "LAK": 0.058, "HSE06": 0.058}, {"member": "cell 3, site 146, H 180 (In2)", "note": "Its form leaves a lasting rearrangement of the film. Its form is of a sort that usually isn't the lowest at this charge.", "r²SCAN": 0.074, "LAK": 0.076, "HSE06": 0.076}, {"member": "cell 3, site 81, H 180 (In2)", "note": "Its form is of a sort that usually isn't the lowest at this charge.", "r²SCAN": 0.048, "LAK": 0.05, "HSE06": 0.049}, {"member": "cell 4, site 168, H 180 (InGa)", "note": "Its form is of a sort that usually isn't the lowest at this charge.", "r²SCAN": 0.095, "LAK": 0.099, "HSE06": 0.096}, {"member": "cell 4, site 80, H 180 (In2)", "note": "Its form is of a sort that usually isn't the lowest at this charge.", "r²SCAN": 0.046, "LAK": 0.048, "HSE06": 0.046}, {"member": "cell 4, site 85, H 180 (InGa)", "note": "Its form is of a sort that usually isn't the lowest at this charge. Its form relaxes to another structure in HSE06.", "r²SCAN": 0.06, "LAK": 0.062, "HSE06": 0.063}, {"member": "cell 4, site 86, H 180 (InGa)", "note": "Its form is of a sort that usually isn't the lowest at this charge. Its form relaxes to another structure in HSE06.", "r²SCAN": 0.061, "LAK": 0.064, "HSE06": 0.063}, {"member": "cell 5, site 123, H 180 (In2)", "note": "Its form leaves a lasting rearrangement of the film. Its form is of a sort that usually isn't the lowest at this charge.", "r²SCAN": 0.034, "LAK": 0.036, "HSE06": 0.036}, {"member": "cell 5, site 131, H 180 (In)", "note": "Its form leaves a lasting rearrangement of the film. Its form is of a sort that usually isn't the lowest at this charge.", "r²SCAN": 0.055, "LAK": 0.057, "HSE06": 0.056}, {"member": "cell 5, site 160, H 180 (In2)", "note": "Its form is of a sort that usually isn't the lowest at this charge.", "r²SCAN": 0.044, "LAK": 0.047, "HSE06": 0.046}, {"member": "cell 5, site 170, H 180 (InGa)", "note": "Its form is of a sort that usually isn't the lowest at this charge.", "r²SCAN": 0.063, "LAK": 0.066, "HSE06": 0.066}, {"member": "cell 6, site 115, H 180 (InGa)", "note": "Its form leaves a lasting rearrangement of the film. Its form is of a sort that usually isn't the lowest at this charge.", "r²SCAN": 0.068, "LAK": 0.071, "HSE06": 0.069}, {"member": "cell 6, site 120, H 180 (In2)", "note": "Its form leaves a lasting rearrangement of the film. Its form is of a sort that usually isn't the lowest at this charge.", "r²SCAN": 0.041, "LAK": 0.043, "HSE06": 0.042}, {"member": "cell 6, site 137, H 180 (In3)", "note": "Its form is of a sort that usually isn't the lowest at this charge.", "r²SCAN": 0.044, "LAK": 0.046, "HSE06": 0.045}, {"member": "cell 6, site 78, H 180 (Ga)", "note": "Its form leaves a lasting rearrangement of the film. Its form is of a sort that usually isn't the lowest at this charge.", "r²SCAN": 0.084, "LAK": 0.087, "HSE06": 0.084}, {"member": "cell 7, site 137, H 180 (In)", "note": "Its form leaves a lasting rearrangement of the film. Its form is of a sort that usually isn't the lowest at this charge.", "r²SCAN": 0.059, "LAK": 0.062, "HSE06": 0.06}, {"member": "cell 7, site 147, H 180 (Ga)", "note": "Its form is of a sort that usually isn't the lowest at this charge.", "r²SCAN": 0.07, "LAK": 0.073, "HSE06": 0.071}, {"member": "cell 7, site 161, H 180 (In)", "note": "Its form leaves a lasting rearrangement of the film. Its form is of a sort that usually isn't the lowest at this charge.", "r²SCAN": 0.061, "LAK": 0.064, "HSE06": 0.061}, {"member": "cell 7, site 164, H 180 (InGa)", "note": "Its form is of a sort that usually isn't the lowest at this charge.", "r²SCAN": 0.081, "LAK": 0.085, "HSE06": 0.082}, {"member": "cell 8, site 142, H 180 (In2)", "note": "Its form leaves a lasting rearrangement of the film. Its form is of a sort that usually isn't the lowest at this charge.", "r²SCAN": 0.057, "LAK": 0.06, "HSE06": 0.059}, {"member": "cell 8, site 146, H 180 (In2)", "note": "Its form is of a sort that usually isn't the lowest at this charge.", "r²SCAN": 0.069, "LAK": 0.072, "HSE06": 0.071}, {"member": "cell 8, site 176, H 180 (In3)", "note": "Its form is of a sort that usually isn't the lowest at this charge.", "r²SCAN": 0.041, "LAK": 0.043, "HSE06": 0.042}, {"member": "cell 8, site 99, H 180 (InGa)", "note": "Its form is of a sort that usually isn't the lowest at this charge.", "r²SCAN": 0.037, "LAK": 0.038, "HSE06": 0.039}], "agreement": {"margin": 0.002, "all methods": {"on_each_member's_sign": {"agree": 32, "disagree": 0}, "on_each_pair's_order": {"agree": 443, "disagree": 0, "too_close_to_tell": 53}}, "LAK against r²SCAN": {"on_each_member's_sign": {"agree": 32, "disagree": 0}, "on_each_pair's_order": {"agree": 449, "disagree": 0, "too_close_to_tell": 47}, "mean_difference": 0.00247, "mean_absolute_difference_as_percent_of_the_mean_size": 4.2, "mean_absolute_difference_in_changes_between_members_as_percent_of_their_mean_size": 3.7}, "HSE06 against r²SCAN": {"on_each_member's_sign": {"agree": 32, "disagree": 0}, "on_each_pair's_order": {"agree": 446, "disagree": 0, "too_close_to_tell": 50}, "mean_difference": 0.00147, "mean_absolute_difference_as_percent_of_the_mean_size": 2.5, "mean_absolute_difference_in_changes_between_members_as_percent_of_their_mean_size": 4.3}}}, {"quantity": "the size of ²H's C_Q at a hydroxyl's H at charge +1, in MHz", "methods_and_checks": ["Plane-wave PAW DFT in VASP 6.6.1, with the potentials In_d, Ga_d_GW, Zn, O and H, at 450 eV, in a periodic amorphous cell of about 72 metal atoms, made self-consistent at the one k-point (¼, ¼, ¼). Each run begins with a rough one in PBEsol, which in a charged cell gives a BRMIX warning, as it starts from neutral atoms. Every run is a single point at a structure that r²SCAN relaxed in our DFT code, in a cell that a learned potential had quenched. A defect's structure is a minimum from a search about one site. It needn't be the lowest there, nor its charge the stable one. The cell has one defect for about 100 O, and a uniform background cancels any charge. Its O are matched to the perfect film's by the least movement, which also names any vacant site, and a distance from the defect is from the nearest of that site and its H. r²SCAN and LAK are meta-GGAs, and HSE06 is a screened hybrid. A quadrupole coupling, as NMR sees it, is C_Q = eQV_zz/h, where V_zz is the largest principal value in size of the electric field gradient at the nucleus, with the atoms at rest and no spin. η is that tensor's asymmetry, from 0 to 1, and near 1 the sign of C_Q means little. Q is 2.85783 for ²H, −25.58 for ¹⁷O, 772 for ¹¹⁵In, 107 for ⁷¹Ga and 122 for ⁶⁷Zn, in mb (Pyykkö, Mol. Phys. 116, 1328, 2018), the last good to 8%. The cores are frozen, so their polarisation is left out. The atoms described are any H, any hydroxyl's O, the nearest metal to any H on metal and, where electrons are trapped, the nearby metal or pair of metals whose spheres gain most s electrons in r²SCAN. Beside an H, those must also match the metals that hold the electrons in our DFT code. If that leaves no O or no metal, the most changed one is added, which is that within 4 Å whose 1s level the defect moves most, up or down. In, Ga and Zn count as bonded to O within 2.65, 2.35 and 2.5 Å, and to H within 2.45, 2.2 and 2.25, and H to O within 1.3. Against PySCF's r²SCAN with all electrons in 11 small molecules, the gradients at In, Ga and Zn were on average 10 to 12% too small with the usual potentials, and 2 to 4% with semicore ones, which free the next s and p shells. With either they were about 4% too small at O, and 3% too large at H. In four cells of amorphous InGaZnO₄, semicore potentials raised In's by 10%, Ga's by 9% and Zn's by 4%. No value here is corrected for that. In five defects' cells with the usual potentials, a cutoff of 600 eV or four k-points moved an element's in r²SCAN by under 1% on average. No larger cell was tried, and no second code has repeated a film. Against seven measured couplings of Zn, Ga and O in crystalline oxides and hydroxides, r²SCAN's median miss was 20%, which misses our bar of 15%, LAK's 20% and HSE06's 18%. r²SCAN's were 20 to 26% too small at three Ga, 43% at the one Zn, and up to 17% too large at three O. With semicore potentials, which we tried afterwards, its median miss was 18%. We found none at In or H, or in a film."], "members": [{"member": "cell 1, site 125, H 180 (InGa)", "r²SCAN": 0.274, "LAK": 0.274, "HSE06": 0.276}, {"member": "cell 1, site 134, H 180 (InGa2)", "note": "Its form leaves a lasting rearrangement of the film. Its form lies over another that a wider search found at its site.", "r²SCAN": 0.248, "LAK": 0.247, "HSE06": 0.25}, {"member": "cell 1, site 159, H 180 (Ga2)", "note": "Its form leaves a lasting rearrangement of the film.", "r²SCAN": 0.156, "LAK": 0.152, "HSE06": 0.156}, {"member": "cell 1, site 177, H 180 (InGa2)", "r²SCAN": 0.18, "LAK": 0.177, "HSE06": 0.18}, {"member": "cell 2, site 101, H 180 (In3)", "r²SCAN": 0.259, "LAK": 0.258, "HSE06": 0.259}, {"member": "cell 2, site 104, H 180 (InGa2)", "r²SCAN": 0.206, "LAK": 0.204, "HSE06": 0.207}, {"member": "cell 2, site 110, H 180 (In3)", "r²SCAN": 0.22, "LAK": 0.219, "HSE06": 0.222}, {"member": "cell 2, site 149, H 180 (In3)", "r²SCAN": 0.166, "LAK": 0.162, "HSE06": 0.166}, {"member": "cell 3, site 110, H 180 (In2)", "r²SCAN": 0.233, "LAK": 0.232, "HSE06": 0.234}, {"member": "cell 3, site 124, H 180 (In3)", "r²SCAN": 0.151, "LAK": 0.147, "HSE06": 0.151}, {"member": "cell 3, site 146, H 180 (In2Ga)", "r²SCAN": 0.253, "LAK": 0.252, "HSE06": 0.254}, {"member": "cell 3, site 81, H 180 (In2)", "r²SCAN": 0.285, "LAK": 0.285, "HSE06": 0.288}, {"member": "cell 4, site 168, H 180 (InGa2)", "r²SCAN": 0.142, "LAK": 0.137, "HSE06": 0.142}, {"member": "cell 4, site 80, H 180 (In2Ga)", "r²SCAN": 0.287, "LAK": 0.287, "HSE06": 0.289}, {"member": "cell 4, site 85, H 180 (In3)", "r²SCAN": 0.23, "LAK": 0.229, "HSE06": 0.231}, {"member": "cell 4, site 86, H 180 (InGa)", "r²SCAN": 0.143, "LAK": 0.139, "HSE06": 0.143}, {"member": "cell 5, site 123, H 180 (In2Ga)", "r²SCAN": 0.19, "LAK": 0.187, "HSE06": 0.19}, {"member": "cell 5, site 131, H 180 (In2)", "r²SCAN": 0.285, "LAK": 0.285, "HSE06": 0.286}, {"member": "cell 5, site 160, H 180 (InGa2)", "r²SCAN": 0.237, "LAK": 0.236, "HSE06": 0.238}, {"member": "cell 5, site 170, H 180 (InGa2)", "note": "Its form lies over another that a wider search found at its site.", "r²SCAN": 0.209, "LAK": 0.206, "HSE06": 0.21}, {"member": "cell 5, site 170, from a later search, H 180 (InGa)", "note": "Its form leaves a lasting rearrangement of the film.", "r²SCAN": 0.228, "LAK": 0.227, "HSE06": 0.229}, {"member": "cell 6, site 115, H 180 (InGa2)", "r²SCAN": 0.219, "LAK": 0.218, "HSE06": 0.221}, {"member": "cell 6, site 120, H 180 (In3)", "r²SCAN": 0.216, "LAK": 0.215, "HSE06": 0.217}, {"member": "cell 6, site 137, H 180 (In3)", "r²SCAN": 0.227, "LAK": 0.226, "HSE06": 0.227}, {"member": "cell 6, site 78, H 180 (In2)", "r²SCAN": 0.269, "LAK": 0.269, "HSE06": 0.271}, {"member": "cell 7, site 137, H 180 (In2)", "r²SCAN": 0.237, "LAK": 0.235, "HSE06": 0.238}, {"member": "cell 7, site 147, H 180 (In2Ga)", "r²SCAN": 0.286, "LAK": 0.286, "HSE06": 0.288}, {"member": "cell 7, site 161, H 180 (In2)", "r²SCAN": 0.259, "LAK": 0.259, "HSE06": 0.26}, {"member": "cell 7, site 164, H 180 (In3)", "r²SCAN": 0.216, "LAK": 0.214, "HSE06": 0.219}, {"member": "cell 8, site 142, H 180 (In3)", "r²SCAN": 0.199, "LAK": 0.197, "HSE06": 0.2}, {"member": "cell 8, site 146, H 180 (In3)", "r²SCAN": 0.174, "LAK": 0.17, "HSE06": 0.175}, {"member": "cell 8, site 176, H 180 (In3)", "r²SCAN": 0.251, "LAK": 0.25, "HSE06": 0.253}, {"member": "cell 8, site 99, H 180 (In2)", "note": "Its form leaves a lasting rearrangement of the film.", "r²SCAN": 0.29, "LAK": 0.29, "HSE06": 0.291}], "agreement": {"margin": 0.002, "all methods": {"on_each_member's_sign": {"agree": 33, "disagree": 0}, "on_each_pair's_order": {"agree": 511, "disagree": 0, "too_close_to_tell": 17}}, "LAK against r²SCAN": {"on_each_member's_sign": {"agree": 33, "disagree": 0}, "on_each_pair's_order": {"agree": 513, "disagree": 0, "too_close_to_tell": 15}, "mean_difference": -0.00164, "mean_absolute_difference_as_percent_of_the_mean_size": 0.7, "mean_absolute_difference_in_changes_between_members_as_percent_of_their_mean_size": 3.2}, "HSE06 against r²SCAN": {"on_each_member's_sign": {"agree": 33, "disagree": 0}, "on_each_pair's_order": {"agree": 512, "disagree": 0, "too_close_to_tell": 16}, "mean_difference": 0.00109, "mean_absolute_difference_as_percent_of_the_mean_size": 0.5, "mean_absolute_difference_in_changes_between_members_as_percent_of_their_mean_size": 1.9}}}, {"quantity": "the size of ¹⁷O's C_Q at a hydroxyl's O at charge +1, in MHz", "methods_and_checks": ["Plane-wave PAW DFT in VASP 6.6.1, with the potentials In_d, Ga_d_GW, Zn, O and H, at 450 eV, in a periodic amorphous cell of about 72 metal atoms, made self-consistent at the one k-point (¼, ¼, ¼). Each run begins with a rough one in PBEsol, which in a charged cell gives a BRMIX warning, as it starts from neutral atoms. Every run is a single point at a structure that r²SCAN relaxed in our DFT code, in a cell that a learned potential had quenched. A defect's structure is a minimum from a search about one site. It needn't be the lowest there, nor its charge the stable one. The cell has one defect for about 100 O, and a uniform background cancels any charge. Its O are matched to the perfect film's by the least movement, which also names any vacant site, and a distance from the defect is from the nearest of that site and its H. r²SCAN and LAK are meta-GGAs, and HSE06 is a screened hybrid. A quadrupole coupling, as NMR sees it, is C_Q = eQV_zz/h, where V_zz is the largest principal value in size of the electric field gradient at the nucleus, with the atoms at rest and no spin. η is that tensor's asymmetry, from 0 to 1, and near 1 the sign of C_Q means little. Q is 2.85783 for ²H, −25.58 for ¹⁷O, 772 for ¹¹⁵In, 107 for ⁷¹Ga and 122 for ⁶⁷Zn, in mb (Pyykkö, Mol. Phys. 116, 1328, 2018), the last good to 8%. The cores are frozen, so their polarisation is left out. The atoms described are any H, any hydroxyl's O, the nearest metal to any H on metal and, where electrons are trapped, the nearby metal or pair of metals whose spheres gain most s electrons in r²SCAN. Beside an H, those must also match the metals that hold the electrons in our DFT code. If that leaves no O or no metal, the most changed one is added, which is that within 4 Å whose 1s level the defect moves most, up or down. In, Ga and Zn count as bonded to O within 2.65, 2.35 and 2.5 Å, and to H within 2.45, 2.2 and 2.25, and H to O within 1.3. Against PySCF's r²SCAN with all electrons in 11 small molecules, the gradients at In, Ga and Zn were on average 10 to 12% too small with the usual potentials, and 2 to 4% with semicore ones, which free the next s and p shells. With either they were about 4% too small at O, and 3% too large at H. In four cells of amorphous InGaZnO₄, semicore potentials raised In's by 10%, Ga's by 9% and Zn's by 4%. No value here is corrected for that. In five defects' cells with the usual potentials, a cutoff of 600 eV or four k-points moved an element's in r²SCAN by under 1% on average. No larger cell was tried, and no second code has repeated a film. Against seven measured couplings of Zn, Ga and O in crystalline oxides and hydroxides, r²SCAN's median miss was 20%, which misses our bar of 15%, LAK's 20% and HSE06's 18%. r²SCAN's were 20 to 26% too small at three Ga, 43% at the one Zn, and up to 17% too large at three O. With semicore potentials, which we tried afterwards, its median miss was 18%. We found none at In or H, or in a film."], "members": [{"member": "cell 1, site 125, O 118 (InGa)", "r²SCAN": 7.31, "LAK": 7.21, "HSE06": 7.46}, {"member": "cell 1, site 134, O 170 (InGa2)", "note": "Its form leaves a lasting rearrangement of the film. Its form lies over another that a wider search found at its site.", "r²SCAN": 4.76, "LAK": 5.05, "HSE06": 4.78}, {"member": "cell 1, site 159, O 147 (Ga2)", "note": "Its form leaves a lasting rearrangement of the film.", "r²SCAN": 5.11, "LAK": 4.98, "HSE06": 5.26}, {"member": "cell 1, site 177, O 106 (InGa2)", "r²SCAN": 4.33, "LAK": 4.56, "HSE06": 4.35}, {"member": "cell 2, site 101, O 77 (In3)", "r²SCAN": 5.92, "LAK": 6.23, "HSE06": 5.84}, {"member": "cell 2, site 104, O 148 (InGa2)", "r²SCAN": 5.14, "LAK": 5.39, "HSE06": 5.15}, {"member": "cell 2, site 110, O 172 (In3)", "r²SCAN": 4.39, "LAK": 4.81, "HSE06": 4.31}, {"member": "cell 2, site 149, O 96 (In3)", "r²SCAN": 3.44, "LAK": 3.84, "HSE06": 3.35}, {"member": "cell 3, site 110, O 128 (In2)", "r²SCAN": 5.59, "LAK": 5.86, "HSE06": 5.6}, {"member": "cell 3, site 124, O 173 (In3)", "r²SCAN": 3.18, "LAK": 3.43, "HSE06": 3.18}, {"member": "cell 3, site 146, O 90 (In2Ga)", "r²SCAN": 5.86, "LAK": 6.17, "HSE06": 5.83}, {"member": "cell 3, site 81, O 171 (In2)", "r²SCAN": 7.89, "LAK": 7.7, "HSE06": 8.06}, {"member": "cell 4, site 168, O 146 (InGa2)", "r²SCAN": 2.96, "LAK": 3.25, "HSE06": 2.96}, {"member": "cell 4, site 80, O 82 (In2Ga)", "r²SCAN": 6.28, "LAK": 6.6, "HSE06": 6.21}, {"member": "cell 4, site 85, O 117 (In3)", "r²SCAN": 5.14, "LAK": 5.5, "HSE06": 5.08}, {"member": "cell 4, site 86, O 127 (InGa)", "r²SCAN": 3.85, "LAK": 4.0, "HSE06": 3.88}, {"member": "cell 5, site 123, O 175 (In2Ga)", "r²SCAN": 4.54, "LAK": 4.74, "HSE06": 4.56}, {"member": "cell 5, site 131, O 161 (In2)", "r²SCAN": 6.85, "LAK": 6.72, "HSE06": 7.01}, {"member": "cell 5, site 160, O 157 (InGa2)", "r²SCAN": 5.24, "LAK": 5.48, "HSE06": 5.34}, {"member": "cell 5, site 170, O 119 (InGa2)", "note": "Its form lies over another that a wider search found at its site.", "r²SCAN": 4.56, "LAK": 4.54, "HSE06": 4.67}, {"member": "cell 5, site 170, from a later search, O 170 (InGa)", "note": "Its form leaves a lasting rearrangement of the film.", "r²SCAN": 7.18, "LAK": 6.91, "HSE06": 7.38}, {"member": "cell 6, site 115, O 104 (InGa2)", "r²SCAN": 4.47, "LAK": 4.76, "HSE06": 4.47}, {"member": "cell 6, site 120, O 88 (In3)", "r²SCAN": 4.69, "LAK": 4.99, "HSE06": 4.81}, {"member": "cell 6, site 137, O 129 (In3)", "r²SCAN": 5.07, "LAK": 5.39, "HSE06": 5.02}, {"member": "cell 6, site 78, O 109 (In2)", "r²SCAN": 6.12, "LAK": 6.4, "HSE06": 6.14}, {"member": "cell 7, site 137, O 119 (In2)", "r²SCAN": 4.94, "LAK": 5.29, "HSE06": 4.91}, {"member": "cell 7, site 147, O 78 (In2Ga)", "r²SCAN": 6.42, "LAK": 6.71, "HSE06": 6.4}, {"member": "cell 7, site 161, O 167 (In2)", "r²SCAN": 7.32, "LAK": 7.15, "HSE06": 7.5}, {"member": "cell 7, site 164, O 129 (In3)", "r²SCAN": 4.18, "LAK": 4.57, "HSE06": 4.14}, {"member": "cell 8, site 142, O 95 (In3)", "r²SCAN": 4.17, "LAK": 4.62, "HSE06": 4.06}, {"member": "cell 8, site 146, O 146 (In3)", "r²SCAN": 4.42, "LAK": 4.7, "HSE06": 4.41}, {"member": "cell 8, site 176, O 108 (In3)", "r²SCAN": 4.58, "LAK": 4.96, "HSE06": 4.56}, {"member": "cell 8, site 99, O 128 (In2)", "note": "Its form leaves a lasting rearrangement of the film.", "r²SCAN": 6.78, "LAK": 7.12, "HSE06": 6.75}], "agreement": {"margin": 0.02, "all methods": {"on_each_member's_sign": {"agree": 33, "disagree": 0}, "on_each_pair's_order": {"agree": 495, "disagree": 23, "too_close_to_tell": 10}}, "LAK against r²SCAN": {"on_each_member's_sign": {"agree": 33, "disagree": 0}, "on_each_pair's_order": {"agree": 501, "disagree": 14, "too_close_to_tell": 13}, "mean_difference": 0.211, "mean_absolute_difference_as_percent_of_the_mean_size": 5.2, "mean_absolute_difference_in_changes_between_members_as_percent_of_their_mean_size": 14.4}, "HSE06 against r²SCAN": {"on_each_member's_sign": {"agree": 33, "disagree": 0}, "on_each_pair's_order": {"agree": 517, "disagree": 4, "too_close_to_tell": 7}, "mean_difference": 0.0227, "mean_absolute_difference_as_percent_of_the_mean_size": 1.3, "mean_absolute_difference_in_changes_between_members_as_percent_of_their_mean_size": 6.8}}}, {"quantity": "the size of ¹⁷O's C_Q at the most changed O within 4 Å at charge −1, in MHz", "methods_and_checks": ["Plane-wave PAW DFT in VASP 6.6.1, with the potentials In_d, Ga_d_GW, Zn, O and H, at 450 eV, in a periodic amorphous cell of about 72 metal atoms, made self-consistent at the one k-point (¼, ¼, ¼). Each run begins with a rough one in PBEsol, which in a charged cell gives a BRMIX warning, as it starts from neutral atoms. Every run is a single point at a structure that r²SCAN relaxed in our DFT code, in a cell that a learned potential had quenched. A defect's structure is a minimum from a search about one site. It needn't be the lowest there, nor its charge the stable one. The cell has one defect for about 100 O, and a uniform background cancels any charge. Its O are matched to the perfect film's by the least movement, which also names any vacant site, and a distance from the defect is from the nearest of that site and its H. r²SCAN and LAK are meta-GGAs, and HSE06 is a screened hybrid. A quadrupole coupling, as NMR sees it, is C_Q = eQV_zz/h, where V_zz is the largest principal value in size of the electric field gradient at the nucleus, with the atoms at rest and no spin. η is that tensor's asymmetry, from 0 to 1, and near 1 the sign of C_Q means little. Q is 2.85783 for ²H, −25.58 for ¹⁷O, 772 for ¹¹⁵In, 107 for ⁷¹Ga and 122 for ⁶⁷Zn, in mb (Pyykkö, Mol. Phys. 116, 1328, 2018), the last good to 8%. The cores are frozen, so their polarisation is left out. The atoms described are any H, any hydroxyl's O, the nearest metal to any H on metal and, where electrons are trapped, the nearby metal or pair of metals whose spheres gain most s electrons in r²SCAN. Beside an H, those must also match the metals that hold the electrons in our DFT code. If that leaves no O or no metal, the most changed one is added, which is that within 4 Å whose 1s level the defect moves most, up or down. In, Ga and Zn count as bonded to O within 2.65, 2.35 and 2.5 Å, and to H within 2.45, 2.2 and 2.25, and H to O within 1.3. Against PySCF's r²SCAN with all electrons in 11 small molecules, the gradients at In, Ga and Zn were on average 10 to 12% too small with the usual potentials, and 2 to 4% with semicore ones, which free the next s and p shells. With either they were about 4% too small at O, and 3% too large at H. In four cells of amorphous InGaZnO₄, semicore potentials raised In's by 10%, Ga's by 9% and Zn's by 4%. No value here is corrected for that. In five defects' cells with the usual potentials, a cutoff of 600 eV or four k-points moved an element's in r²SCAN by under 1% on average. No larger cell was tried, and no second code has repeated a film. Against seven measured couplings of Zn, Ga and O in crystalline oxides and hydroxides, r²SCAN's median miss was 20%, which misses our bar of 15%, LAK's 20% and HSE06's 18%. r²SCAN's were 20 to 26% too small at three Ga, 43% at the one Zn, and up to 17% too large at three O. With semicore potentials, which we tried afterwards, its median miss was 18%. We found none at In or H, or in a film."], "members": [{"member": "cell 1, site 125, O 126 (In3)", "note": "Its form is of a sort that usually isn't the lowest at this charge.", "r²SCAN": 5.95, "LAK": 5.54, "HSE06": 6.27}, {"member": "cell 1, site 134, O 73 (In2Ga)", "note": "Its form leaves a lasting rearrangement of the film. Its form is of a sort that usually isn't the lowest at this charge.", "r²SCAN": 4.59, "LAK": 4.14, "HSE06": 4.84}, {"member": "cell 1, site 159, O 80 (In2Ga)", "note": "Its form leaves a lasting rearrangement of the film. Its form is of a sort that usually isn't the lowest at this charge.", "r²SCAN": 3.88, "LAK": 3.66, "HSE06": 3.97}, {"member": "cell 1, site 177, O 122 (InGa2)", "note": "Its form leaves a lasting rearrangement of the film. Its form is of a sort that usually isn't the lowest at this charge.", "r²SCAN": 5.04, "LAK": 4.77, "HSE06": 5.19}, {"member": "cell 2, site 101, O 112 (In2Ga)", "note": "Its form is of a sort that usually isn't the lowest at this charge.", "r²SCAN": 4.89, "LAK": 4.59, "HSE06": 5.13}, {"member": "cell 2, site 104, O 170 (InGa2)", "note": "Its form is of a sort that usually isn't the lowest at this charge.", "r²SCAN": 4.25, "LAK": 4.08, "HSE06": 4.39}, {"member": "cell 2, site 110, O 141 (In4Ga)", "note": "Its form is of a sort that usually isn't the lowest at this charge.", "r²SCAN": 3.24, "LAK": 3.15, "HSE06": 3.29}, {"member": "cell 2, site 149, O 149 (In4)", "note": "Its form leaves a lasting rearrangement of the film. Its form is of a sort that usually isn't the lowest at this charge.", "r²SCAN": 2.39, "LAK": 2.19, "HSE06": 2.56}, {"member": "cell 3, site 110, O 128 (In2Ga)", "note": "Its form is of a sort that usually isn't the lowest at this charge.", "r²SCAN": 4.39, "LAK": 4.04, "HSE06": 4.63}, {"member": "cell 3, site 124, O 137 (In4)", "note": "Its form is of a sort that usually isn't the lowest at this charge.", "r²SCAN": 3.68, "LAK": 3.42, "HSE06": 3.87}, {"member": "cell 3, site 146, O 134 (In3Ga)", "note": "Its form leaves a lasting rearrangement of the film. Its form is of a sort that usually isn't the lowest at this charge.", "r²SCAN": 1.89, "LAK": 1.83, "HSE06": 1.91}, {"member": "cell 3, site 81, O 171 (In3Ga)", "note": "Its form is of a sort that usually isn't the lowest at this charge.", "r²SCAN": 2.75, "LAK": 2.64, "HSE06": 2.86}, {"member": "cell 4, site 168, O 145 (In2Ga2)", "note": "Its form is of a sort that usually isn't the lowest at this charge.", "r²SCAN": 2.56, "LAK": 2.4, "HSE06": 2.71}, {"member": "cell 4, site 80, O 166 (In4)", "note": "Its form is of a sort that usually isn't the lowest at this charge.", "r²SCAN": 1.67, "LAK": 1.59, "HSE06": 1.76}, {"member": "cell 4, site 85, O 90 (In2Ga2)", "note": "Its form is of a sort that usually isn't the lowest at this charge. Its form relaxes to another structure in HSE06.", "r²SCAN": 2.49, "LAK": 2.37, "HSE06": 2.58}, {"member": "cell 4, site 86, O 127 (In2Ga)", "note": "Its form is of a sort that usually isn't the lowest at this charge. Its form relaxes to another structure in HSE06.", "r²SCAN": 5.24, "LAK": 5.04, "HSE06": 5.45}, {"member": "cell 5, site 123, O 107 (In3Ga)", "note": "Its form leaves a lasting rearrangement of the film. Its form is of a sort that usually isn't the lowest at this charge.", "r²SCAN": 1.99, "LAK": 1.81, "HSE06": 2.16}, {"member": "cell 5, site 131, O 88 (In2Ga)", "note": "Its form leaves a lasting rearrangement of the film. Its form is of a sort that usually isn't the lowest at this charge.", "r²SCAN": 5.47, "LAK": 5.09, "HSE06": 5.72}, {"member": "cell 5, site 160, O 96 (In3Ga)", "note": "Its form is of a sort that usually isn't the lowest at this charge.", "r²SCAN": 2.35, "LAK": 2.3, "HSE06": 2.37}, {"member": "cell 5, site 170, O 142 (In3)", "note": "Its form is of a sort that usually isn't the lowest at this charge.", "r²SCAN": 4.72, "LAK": 4.34, "HSE06": 4.98}, {"member": "cell 6, site 115, O 145 (In3)", "note": "Its form leaves a lasting rearrangement of the film. Its form is of a sort that usually isn't the lowest at this charge.", "r²SCAN": 5.25, "LAK": 4.81, "HSE06": 5.55}, {"member": "cell 6, site 120, O 84 (In3)", "note": "Its form leaves a lasting rearrangement of the film. Its form is of a sort that usually isn't the lowest at this charge.", "r²SCAN": 6.06, "LAK": 5.65, "HSE06": 6.33}, {"member": "cell 6, site 137, O 152 (In3)", "note": "Its form is of a sort that usually isn't the lowest at this charge.", "r²SCAN": 5.15, "LAK": 4.85, "HSE06": 5.39}, {"member": "cell 6, site 78, O 134 (In4)", "note": "Its form leaves a lasting rearrangement of the film. Its form is of a sort that usually isn't the lowest at this charge.", "r²SCAN": 3.65, "LAK": 3.44, "HSE06": 3.79}, {"member": "cell 7, site 137, O 152 (In3Ga)", "note": "Its form leaves a lasting rearrangement of the film. Its form is of a sort that usually isn't the lowest at this charge.", "r²SCAN": 2.89, "LAK": 2.64, "HSE06": 3.08}, {"member": "cell 7, site 147, O 159 (In2Ga)", "note": "Its form is of a sort that usually isn't the lowest at this charge.", "r²SCAN": 4.19, "LAK": 3.95, "HSE06": 4.4}, {"member": "cell 7, site 161, O 160 (In2Ga)", "note": "Its form leaves a lasting rearrangement of the film. Its form is of a sort that usually isn't the lowest at this charge.", "r²SCAN": 4.89, "LAK": 4.51, "HSE06": 5.19}, {"member": "cell 7, site 164, O 128 (In3Ga)", "note": "Its form is of a sort that usually isn't the lowest at this charge.", "r²SCAN": 2.16, "LAK": 2.04, "HSE06": 2.23}, {"member": "cell 8, site 142, O 93 (In3)", "note": "Its form leaves a lasting rearrangement of the film. Its form is of a sort that usually isn't the lowest at this charge.", "r²SCAN": 6.79, "LAK": 6.33, "HSE06": 7.05}, {"member": "cell 8, site 146, O 149 (In2Ga)", "note": "Its form is of a sort that usually isn't the lowest at this charge.", "r²SCAN": 4.55, "LAK": 4.25, "HSE06": 4.8}, {"member": "cell 8, site 176, O 85 (In2Ga)", "note": "Its form is of a sort that usually isn't the lowest at this charge.", "r²SCAN": 4.79, "LAK": 4.5, "HSE06": 5.03}, {"member": "cell 8, site 99, O 78 (In2Ga2)", "note": "Its form is of a sort that usually isn't the lowest at this charge.", "r²SCAN": 1.93, "LAK": 1.89, "HSE06": 1.96}], "agreement": {"margin": 0.02, "all methods": {"on_each_member's_sign": {"agree": 32, "disagree": 0}, "on_each_pair's_order": {"agree": 482, "disagree": 7, "too_close_to_tell": 7}}, "LAK against r²SCAN": {"on_each_member's_sign": {"agree": 32, "disagree": 0}, "on_each_pair's_order": {"agree": 485, "disagree": 5, "too_close_to_tell": 6}, "mean_difference": -0.246, "mean_absolute_difference_as_percent_of_the_mean_size": 6.3, "mean_absolute_difference_in_changes_between_members_as_percent_of_their_mean_size": 9.0}, "HSE06 against r²SCAN": {"on_each_member's_sign": {"agree": 32, "disagree": 0}, "on_each_pair's_order": {"agree": 491, "disagree": 0, "too_close_to_tell": 5}, "mean_difference": 0.178, "mean_absolute_difference_as_percent_of_the_mean_size": 4.5, "mean_absolute_difference_in_changes_between_members_as_percent_of_their_mean_size": 6.2}}}, {"quantity": "the size of ¹⁷O's C_Q at a hydroxyl's O at charge −1 (with two electrons trapped on metals), in MHz", "methods_and_checks": ["Plane-wave PAW DFT in VASP 6.6.1, with the potentials In_d, Ga_d_GW, Zn, O and H, at 450 eV, in a periodic amorphous cell of about 72 metal atoms, made self-consistent at the one k-point (¼, ¼, ¼). Each run begins with a rough one in PBEsol, which in a charged cell gives a BRMIX warning, as it starts from neutral atoms. Every run is a single point at a structure that r²SCAN relaxed in our DFT code, in a cell that a learned potential had quenched. A defect's structure is a minimum from a search about one site. It needn't be the lowest there, nor its charge the stable one. The cell has one defect for about 100 O, and a uniform background cancels any charge. Its O are matched to the perfect film's by the least movement, which also names any vacant site, and a distance from the defect is from the nearest of that site and its H. r²SCAN and LAK are meta-GGAs, and HSE06 is a screened hybrid. A quadrupole coupling, as NMR sees it, is C_Q = eQV_zz/h, where V_zz is the largest principal value in size of the electric field gradient at the nucleus, with the atoms at rest and no spin. η is that tensor's asymmetry, from 0 to 1, and near 1 the sign of C_Q means little. Q is 2.85783 for ²H, −25.58 for ¹⁷O, 772 for ¹¹⁵In, 107 for ⁷¹Ga and 122 for ⁶⁷Zn, in mb (Pyykkö, Mol. Phys. 116, 1328, 2018), the last good to 8%. The cores are frozen, so their polarisation is left out. The atoms described are any H, any hydroxyl's O, the nearest metal to any H on metal and, where electrons are trapped, the nearby metal or pair of metals whose spheres gain most s electrons in r²SCAN. Beside an H, those must also match the metals that hold the electrons in our DFT code. If that leaves no O or no metal, the most changed one is added, which is that within 4 Å whose 1s level the defect moves most, up or down. In, Ga and Zn count as bonded to O within 2.65, 2.35 and 2.5 Å, and to H within 2.45, 2.2 and 2.25, and H to O within 1.3. Against PySCF's r²SCAN with all electrons in 11 small molecules, the gradients at In, Ga and Zn were on average 10 to 12% too small with the usual potentials, and 2 to 4% with semicore ones, which free the next s and p shells. With either they were about 4% too small at O, and 3% too large at H. In four cells of amorphous InGaZnO₄, semicore potentials raised In's by 10%, Ga's by 9% and Zn's by 4%. No value here is corrected for that. In five defects' cells with the usual potentials, a cutoff of 600 eV or four k-points moved an element's in r²SCAN by under 1% on average. No larger cell was tried, and no second code has repeated a film. Against seven measured couplings of Zn, Ga and O in crystalline oxides and hydroxides, r²SCAN's median miss was 20%, which misses our bar of 15%, LAK's 20% and HSE06's 18%. r²SCAN's were 20 to 26% too small at three Ga, 43% at the one Zn, and up to 17% too large at three O. With semicore potentials, which we tried afterwards, its median miss was 18%. We found none at In or H, or in a film."], "members": [{"member": "cell 1, site 125, O 179 (In2)", "note": "Its form is shallow in r²SCAN, and may ionise in a larger cell. Its form leaves a lasting rearrangement of the film. Its form is of a sort that in HSE06 is almost never as stable as charge +1, except in Ga-rich films with no In.", "r²SCAN": 4.08, "LAK": 4.47, "HSE06": 4.1}, {"member": "cell 1, site 134, O 92 (In2Ga)", "note": "Its form is of a sort that in HSE06 is almost never as stable as charge +1, except in Ga-rich films with no In. Its form relaxes to another structure in HSE06.", "r²SCAN": 3.75, "LAK": 4.09, "HSE06": 3.71}, {"member": "cell 1, site 159, O 176 (In2Ga)", "note": "Its form is shallow in r²SCAN, and may ionise in a larger cell. Its form is of a sort that in HSE06 is almost never as stable as charge +1, except in Ga-rich films with no In.", "r²SCAN": 4.24, "LAK": 4.25, "HSE06": 4.21}, {"member": "cell 1, site 177, O 122 (InGa)", "note": "Its form is of a sort that in HSE06 is almost never as stable as charge +1, except in Ga-rich films with no In.", "r²SCAN": 6.82, "LAK": 7.15, "HSE06": 6.79}, {"member": "cell 2, site 101, O 156 (In2)", "note": "Its form is shallow in r²SCAN, and may ionise in a larger cell. Its form lies over another that a wider search found at its site. Its form is of a sort that in HSE06 is almost never as stable as charge +1, except in Ga-rich films with no In. Its form relaxes to another structure in HSE06.", "r²SCAN": 6.31, "LAK": 6.7, "HSE06": 6.3}, {"member": "cell 2, site 104, O 156 (In2Ga)", "note": "Its form is of a sort that in HSE06 is almost never as stable as charge +1, except in Ga-rich films with no In.", "r²SCAN": 4.66, "LAK": 4.65, "HSE06": 4.77}, {"member": "cell 2, site 110, O 126 (InGa)", "note": "Its form is shallow in r²SCAN, and may ionise in a larger cell. Its form leaves a lasting rearrangement of the film. Its form lies over another that a wider search found at its site. Its form is of a sort that in HSE06 is almost never as stable as charge +1, except in Ga-rich films with no In.", "r²SCAN": 5.9, "LAK": 5.98, "HSE06": 6.03}, {"member": "cell 2, site 149, O 96 (In3)", "note": "Its form is of a sort that in HSE06 is almost never as stable as charge +1, except in Ga-rich films with no In.", "r²SCAN": 3.68, "LAK": 4.08, "HSE06": 3.59}, {"member": "cell 3, site 110, O 83 (In3)", "note": "Its form is shallow in r²SCAN, and may ionise in a larger cell. Its form lies over another that a wider search found at its site. Its form is of a sort that in HSE06 is almost never as stable as charge +1, except in Ga-rich films with no In. Its form relaxes to another structure in HSE06.", "r²SCAN": 6.21, "LAK": 6.51, "HSE06": 5.98}, {"member": "cell 3, site 124, O 111 (In2Ga)", "note": "Its form is shallow in r²SCAN, and may ionise in a larger cell. Its form leaves a lasting rearrangement of the film. Its form is of a sort that in HSE06 is almost never as stable as charge +1, except in Ga-rich films with no In.", "r²SCAN": 6.32, "LAK": 6.66, "HSE06": 6.31}, {"member": "cell 3, site 146, O 90 (In2Ga)", "note": "Its form is shallow in r²SCAN, and may ionise in a larger cell. Its form is of a sort that in HSE06 is almost never as stable as charge +1, except in Ga-rich films with no In.", "r²SCAN": 5.77, "LAK": 6.08, "HSE06": 5.74}, {"member": "cell 3, site 81, O 120 (In2Ga)", "note": "Its form leaves a lasting rearrangement of the film. Its form is of a sort that in HSE06 is almost never as stable as charge +1, except in Ga-rich films with no In.", "r²SCAN": 6.0, "LAK": 6.3, "HSE06": 5.98}, {"member": "cell 4, site 168, O 151 (InGa)", "note": "Its form is shallow in r²SCAN, and may ionise in a larger cell. Its form leaves a lasting rearrangement of the film. Its form is of a sort that in HSE06 is almost never as stable as charge +1, except in Ga-rich films with no In.", "r²SCAN": 5.46, "LAK": 5.75, "HSE06": 5.48}, {"member": "cell 4, site 80, O 108 (In2Ga)", "note": "Its form is shallow in r²SCAN, and may ionise in a larger cell. Its form is of a sort that in HSE06 is almost never as stable as charge +1, except in Ga-rich films with no In. Its form relaxes to another structure in HSE06.", "r²SCAN": 5.61, "LAK": 5.93, "HSE06": 5.59}, {"member": "cell 4, site 85, O 99 (In2Ga)", "note": "Its form is shallow in r²SCAN, and may ionise in a larger cell. Its form is of a sort that in HSE06 is almost never as stable as charge +1, except in Ga-rich films with no In.", "r²SCAN": 5.98, "LAK": 6.23, "HSE06": 5.96}, {"member": "cell 4, site 86, O 127 (InGa)", "note": "Its form is of a sort that in HSE06 is almost never as stable as charge +1, except in Ga-rich films with no In.", "r²SCAN": 5.03, "LAK": 5.19, "HSE06": 5.04}, {"member": "cell 5, site 123, O 151 (In3)", "note": "Its form is shallow in r²SCAN, and may ionise in a larger cell. Its form leaves a lasting rearrangement of the film. Its form is of a sort that in HSE06 is almost never as stable as charge +1, except in Ga-rich films with no In.", "r²SCAN": 6.46, "LAK": 6.8, "HSE06": 6.41}, {"member": "cell 5, site 131, O 161 (In2)", "note": "Its form leaves a lasting rearrangement of the film. Its form is of a sort that in HSE06 is almost never as stable as charge +1, except in Ga-rich films with no In.", "r²SCAN": 6.98, "LAK": 6.8, "HSE06": 7.17}, {"member": "cell 5, site 160, O 159 (In3)", "note": "Its form is shallow in r²SCAN, and may ionise in a larger cell. Its form is of a sort that in HSE06 is almost never as stable as charge +1, except in Ga-rich films with no In.", "r²SCAN": 4.53, "LAK": 4.87, "HSE06": 4.54}, {"member": "cell 5, site 170, O 170 (In2Ga)", "note": "Its form is shallow in r²SCAN, and may ionise in a larger cell. Its form leaves a lasting rearrangement of the film. Its form is of a sort that in HSE06 is almost never as stable as charge +1, except in Ga-rich films with no In.", "r²SCAN": 5.79, "LAK": 6.09, "HSE06": 5.85}, {"member": "cell 6, site 115, O 87 (In3)", "note": "Its form is shallow in r²SCAN, and may ionise in a larger cell. Its form is of a sort that in HSE06 is almost never as stable as charge +1, except in Ga-rich films with no In.", "r²SCAN": 4.42, "LAK": 4.79, "HSE06": 4.43}, {"member": "cell 6, site 120, O 176 (In2)", "note": "Its form leaves a lasting rearrangement of the film. Its form lies over another that a wider search found at its site. Its form is of a sort that in HSE06 is almost never as stable as charge +1, except in Ga-rich films with no In.", "r²SCAN": 6.45, "LAK": 6.64, "HSE06": 6.55}, {"member": "cell 6, site 120, from a search of the whole cell, O 136 (In2)", "note": "Its form leaves a lasting rearrangement of the film. Its form is of a sort that in HSE06 is almost never as stable as charge +1, except in Ga-rich films with no In.", "r²SCAN": 6.09, "LAK": 6.25, "HSE06": 6.17}, {"member": "cell 6, site 137, O 128 (In3)", "note": "Its form leaves a lasting rearrangement of the film. Its form lies over another that a wider search found at its site. Its form is of a sort that in HSE06 is almost never as stable as charge +1, except in Ga-rich films with no In.", "r²SCAN": 5.81, "LAK": 6.18, "HSE06": 5.78}, {"member": "cell 6, site 78, O 78 (In3)", "note": "Its form leaves a lasting rearrangement of the film. Its form is of a sort that in HSE06 is almost never as stable as charge +1, except in Ga-rich films with no In.", "r²SCAN": 4.35, "LAK": 4.78, "HSE06": 4.28}, {"member": "cell 7, site 137, O 136 (In3)", "note": "Its form is of a sort that in HSE06 is almost never as stable as charge +1, except in Ga-rich films with no In.", "r²SCAN": 5.63, "LAK": 5.97, "HSE06": 5.6}, {"member": "cell 7, site 147, O 155 (In2Ga)", "note": "Its form is shallow in r²SCAN, and may ionise in a larger cell. Its form is of a sort that in HSE06 is almost never as stable as charge +1, except in Ga-rich films with no In.", "r²SCAN": 6.87, "LAK": 7.19, "HSE06": 6.88}, {"member": "cell 7, site 161, O 162 (In3)", "note": "Its form is of a sort that in HSE06 is almost never as stable as charge +1, except in Ga-rich films with no In.", "r²SCAN": 6.16, "LAK": 6.47, "HSE06": 6.1}, {"member": "cell 7, site 164, O 119 (In3)", "note": "Its form leaves a lasting rearrangement of the film. Its form is of a sort that in HSE06 is almost never as stable as charge +1, except in Ga-rich films with no In.", "r²SCAN": 5.29, "LAK": 5.66, "HSE06": 5.24}, {"member": "cell 8, site 142, O 93 (In3)", "note": "Its form is shallow in r²SCAN, and may ionise in a larger cell. Its form leaves a lasting rearrangement of the film. Its form is of a sort that in HSE06 is almost never as stable as charge +1, except in Ga-rich films with no In.", "r²SCAN": 4.57, "LAK": 4.89, "HSE06": 4.69}, {"member": "cell 8, site 146, O 126 (In3)", "note": "Its form is shallow in r²SCAN, and may ionise in a larger cell. Its form is of a sort that in HSE06 is almost never as stable as charge +1, except in Ga-rich films with no In.", "r²SCAN": 3.55, "LAK": 3.97, "HSE06": 3.52}, {"member": "cell 8, site 176, O 108 (In3)", "note": "Its form leaves a lasting rearrangement of the film. Its form lies over another that a wider search found at its site. Its form is of a sort that in HSE06 is almost never as stable as charge +1, except in Ga-rich films with no In.", "r²SCAN": 4.37, "LAK": 4.75, "HSE06": 4.31}, {"member": "cell 8, site 99, O 123 (In3)", "note": "Its form is of a sort that in HSE06 is almost never as stable as charge +1, except in Ga-rich films with no In.", "r²SCAN": 3.37, "LAK": 3.7, "HSE06": 3.41}], "agreement": {"margin": 0.02, "all methods": {"on_each_member's_sign": {"agree": 33, "disagree": 0}, "on_each_pair's_order": {"agree": 493, "disagree": 22, "too_close_to_tell": 13}}, "LAK against r²SCAN": {"on_each_member's_sign": {"agree": 33, "disagree": 0}, "on_each_pair's_order": {"agree": 501, "disagree": 13, "too_close_to_tell": 14}, "mean_difference": 0.282, "mean_absolute_difference_as_percent_of_the_mean_size": 5.5, "mean_absolute_difference_in_changes_between_members_as_percent_of_their_mean_size": 11.0}, "HSE06 against r²SCAN": {"on_each_member's_sign": {"agree": 33, "disagree": 0}, "on_each_pair's_order": {"agree": 513, "disagree": 6, "too_close_to_tell": 9}, "mean_difference": 0.0, "mean_absolute_difference_as_percent_of_the_mean_size": 1.0, "mean_absolute_difference_in_changes_between_members_as_percent_of_their_mean_size": 6.7}}}, {"quantity": "the size of ¹¹⁵In's C_Q at the nearest metal to an H on metal at charge −1, in MHz", "methods_and_checks": ["Plane-wave PAW DFT in VASP 6.6.1, with the potentials In_d, Ga_d_GW, Zn, O and H, at 450 eV, in a periodic amorphous cell of about 72 metal atoms, made self-consistent at the one k-point (¼, ¼, ¼). Each run begins with a rough one in PBEsol, which in a charged cell gives a BRMIX warning, as it starts from neutral atoms. Every run is a single point at a structure that r²SCAN relaxed in our DFT code, in a cell that a learned potential had quenched. A defect's structure is a minimum from a search about one site. It needn't be the lowest there, nor its charge the stable one. The cell has one defect for about 100 O, and a uniform background cancels any charge. Its O are matched to the perfect film's by the least movement, which also names any vacant site, and a distance from the defect is from the nearest of that site and its H. r²SCAN and LAK are meta-GGAs, and HSE06 is a screened hybrid. A quadrupole coupling, as NMR sees it, is C_Q = eQV_zz/h, where V_zz is the largest principal value in size of the electric field gradient at the nucleus, with the atoms at rest and no spin. η is that tensor's asymmetry, from 0 to 1, and near 1 the sign of C_Q means little. Q is 2.85783 for ²H, −25.58 for ¹⁷O, 772 for ¹¹⁵In, 107 for ⁷¹Ga and 122 for ⁶⁷Zn, in mb (Pyykkö, Mol. Phys. 116, 1328, 2018), the last good to 8%. The cores are frozen, so their polarisation is left out. The atoms described are any H, any hydroxyl's O, the nearest metal to any H on metal and, where electrons are trapped, the nearby metal or pair of metals whose spheres gain most s electrons in r²SCAN. Beside an H, those must also match the metals that hold the electrons in our DFT code. If that leaves no O or no metal, the most changed one is added, which is that within 4 Å whose 1s level the defect moves most, up or down. In, Ga and Zn count as bonded to O within 2.65, 2.35 and 2.5 Å, and to H within 2.45, 2.2 and 2.25, and H to O within 1.3. Against PySCF's r²SCAN with all electrons in 11 small molecules, the gradients at In, Ga and Zn were on average 10 to 12% too small with the usual potentials, and 2 to 4% with semicore ones, which free the next s and p shells. With either they were about 4% too small at O, and 3% too large at H. In four cells of amorphous InGaZnO₄, semicore potentials raised In's by 10%, Ga's by 9% and Zn's by 4%. No value here is corrected for that. In five defects' cells with the usual potentials, a cutoff of 600 eV or four k-points moved an element's in r²SCAN by under 1% on average. No larger cell was tried, and no second code has repeated a film. Against seven measured couplings of Zn, Ga and O in crystalline oxides and hydroxides, r²SCAN's median miss was 20%, which misses our bar of 15%, LAK's 20% and HSE06's 18%. r²SCAN's were 20 to 26% too small at three Ga, 43% at the one Zn, and up to 17% too large at three O. With semicore potentials, which we tried afterwards, its median miss was 18%. We found none at In or H, or in a film."], "members": [{"member": "cell 1, site 134, In 12 (4 O and 1 H)", "note": "Its form leaves a lasting rearrangement of the film. Its form is of a sort that usually isn't the lowest at this charge.", "r²SCAN": 191.0, "LAK": 189.0, "HSE06": 199.0}, {"member": "cell 1, site 177, In 4 (4 O and 1 H)", "note": "Its form leaves a lasting rearrangement of the film. Its form is of a sort that usually isn't the lowest at this charge.", "r²SCAN": 263.0, "LAK": 260.0, "HSE06": 278.0}, {"member": "cell 2, site 101, In 35 (5 O and 1 H)", "note": "Its form is of a sort that usually isn't the lowest at this charge.", "r²SCAN": 119.0, "LAK": 119.0, "HSE06": 126.0}, {"member": "cell 2, site 104, In 37 (5 O and 1 H)", "note": "Its form is of a sort that usually isn't the lowest at this charge.", "r²SCAN": 121.0, "LAK": 121.0, "HSE06": 127.0}, {"member": "cell 2, site 110, In 43 (5 O and 1 H)", "note": "Its form is of a sort that usually isn't the lowest at this charge.", "r²SCAN": 384.0, "LAK": 386.0, "HSE06": 401.0}, {"member": "cell 2, site 149, In 32 (6 O and 1 H)", "note": "Its form leaves a lasting rearrangement of the film. Its form is of a sort that usually isn't the lowest at this charge.", "r²SCAN": 254.0, "LAK": 256.0, "HSE06": 265.0}, {"member": "cell 3, site 110, In 30 (5 O and 1 H)", "note": "Its form is of a sort that usually isn't the lowest at this charge.", "r²SCAN": 296.0, "LAK": 295.0, "HSE06": 307.0}, {"member": "cell 3, site 124, In 34 (5 O and 1 H)", "note": "Its form is of a sort that usually isn't the lowest at this charge.", "r²SCAN": 207.0, "LAK": 204.0, "HSE06": 217.0}, {"member": "cell 3, site 146, In 0 (5 O and 1 H)", "note": "Its form leaves a lasting rearrangement of the film. Its form is of a sort that usually isn't the lowest at this charge.", "r²SCAN": 282.0, "LAK": 280.0, "HSE06": 294.0}, {"member": "cell 3, site 81, In 7 (4 O and 1 H)", "note": "Its form is of a sort that usually isn't the lowest at this charge.", "r²SCAN": 212.0, "LAK": 214.0, "HSE06": 220.0}, {"member": "cell 4, site 80, In 23 (4 O and 1 H)", "note": "Its form is of a sort that usually isn't the lowest at this charge.", "r²SCAN": 224.0, "LAK": 221.0, "HSE06": 236.0}, {"member": "cell 5, site 123, In 20 (6 O and 1 H)", "note": "Its form leaves a lasting rearrangement of the film. Its form is of a sort that usually isn't the lowest at this charge.", "r²SCAN": 225.0, "LAK": 224.0, "HSE06": 237.0}, {"member": "cell 5, site 131, In 43 (5 O and 1 H)", "note": "Its form leaves a lasting rearrangement of the film. Its form is of a sort that usually isn't the lowest at this charge.", "r²SCAN": 446.0, "LAK": 444.0, "HSE06": 467.0}, {"member": "cell 5, site 160, In 26 (5 O and 1 H)", "note": "Its form is of a sort that usually isn't the lowest at this charge.", "r²SCAN": 181.0, "LAK": 180.0, "HSE06": 191.0}, {"member": "cell 6, site 120, In 20 (5 O and 1 H)", "note": "Its form leaves a lasting rearrangement of the film. Its form is of a sort that usually isn't the lowest at this charge.", "r²SCAN": 262.0, "LAK": 263.0, "HSE06": 273.0}, {"member": "cell 6, site 137, In 47 (5 O and 1 H)", "note": "Its form is of a sort that usually isn't the lowest at this charge.", "r²SCAN": 247.0, "LAK": 247.0, "HSE06": 258.0}, {"member": "cell 7, site 137, In 11 (6 O and 1 H)", "note": "Its form leaves a lasting rearrangement of the film. Its form is of a sort that usually isn't the lowest at this charge.", "r²SCAN": 346.0, "LAK": 344.0, "HSE06": 364.0}, {"member": "cell 7, site 161, In 26 (5 O and 1 H)", "note": "Its form leaves a lasting rearrangement of the film. Its form is of a sort that usually isn't the lowest at this charge.", "r²SCAN": 388.0, "LAK": 385.0, "HSE06": 407.0}, {"member": "cell 8, site 142, In 20 (5 O and 1 H)", "note": "Its form leaves a lasting rearrangement of the film. Its form is of a sort that usually isn't the lowest at this charge.", "r²SCAN": 219.0, "LAK": 217.0, "HSE06": 226.0}, {"member": "cell 8, site 146, In 36 (5 O and 1 H)", "note": "Its form is of a sort that usually isn't the lowest at this charge.", "r²SCAN": 88.0, "LAK": 90.0, "HSE06": 92.0}, {"member": "cell 8, site 176, In 19 (5 O and 1 H)", "note": "Its form is of a sort that usually isn't the lowest at this charge.", "r²SCAN": 192.0, "LAK": 192.0, "HSE06": 199.0}], "agreement": {"margin": 2.0, "all methods": {"on_each_member's_sign": {"agree": 21, "disagree": 0}, "on_each_pair's_order": {"agree": 205, "disagree": 1, "too_close_to_tell": 4}}, "LAK against r²SCAN": {"on_each_member's_sign": {"agree": 21, "disagree": 0}, "on_each_pair's_order": {"agree": 205, "disagree": 0, "too_close_to_tell": 5}, "mean_difference": -0.762, "mean_absolute_difference_as_percent_of_the_mean_size": 0.7, "mean_absolute_difference_in_changes_between_members_as_percent_of_their_mean_size": 2.0}, "HSE06 against r²SCAN": {"on_each_member's_sign": {"agree": 21, "disagree": 0}, "on_each_pair's_order": {"agree": 206, "disagree": 0, "too_close_to_tell": 4}, "mean_difference": 11.3, "mean_absolute_difference_as_percent_of_the_mean_size": 4.6, "mean_absolute_difference_in_changes_between_members_as_percent_of_their_mean_size": 5.0}}}, {"quantity": "the size of ¹¹⁵In's C_Q at a metal with a share of the trapped electrons at charge −1 (with two electrons trapped on metals), in MHz", "methods_and_checks": ["Plane-wave PAW DFT in VASP 6.6.1, with the potentials In_d, Ga_d_GW, Zn, O and H, at 450 eV, in a periodic amorphous cell of about 72 metal atoms, made self-consistent at the one k-point (¼, ¼, ¼). Each run begins with a rough one in PBEsol, which in a charged cell gives a BRMIX warning, as it starts from neutral atoms. Every run is a single point at a structure that r²SCAN relaxed in our DFT code, in a cell that a learned potential had quenched. A defect's structure is a minimum from a search about one site. It needn't be the lowest there, nor its charge the stable one. The cell has one defect for about 100 O, and a uniform background cancels any charge. Its O are matched to the perfect film's by the least movement, which also names any vacant site, and a distance from the defect is from the nearest of that site and its H. r²SCAN and LAK are meta-GGAs, and HSE06 is a screened hybrid. A quadrupole coupling, as NMR sees it, is C_Q = eQV_zz/h, where V_zz is the largest principal value in size of the electric field gradient at the nucleus, with the atoms at rest and no spin. η is that tensor's asymmetry, from 0 to 1, and near 1 the sign of C_Q means little. Q is 2.85783 for ²H, −25.58 for ¹⁷O, 772 for ¹¹⁵In, 107 for ⁷¹Ga and 122 for ⁶⁷Zn, in mb (Pyykkö, Mol. Phys. 116, 1328, 2018), the last good to 8%. The cores are frozen, so their polarisation is left out. The atoms described are any H, any hydroxyl's O, the nearest metal to any H on metal and, where electrons are trapped, the nearby metal or pair of metals whose spheres gain most s electrons in r²SCAN. Beside an H, those must also match the metals that hold the electrons in our DFT code. If that leaves no O or no metal, the most changed one is added, which is that within 4 Å whose 1s level the defect moves most, up or down. In, Ga and Zn count as bonded to O within 2.65, 2.35 and 2.5 Å, and to H within 2.45, 2.2 and 2.25, and H to O within 1.3. Against PySCF's r²SCAN with all electrons in 11 small molecules, the gradients at In, Ga and Zn were on average 10 to 12% too small with the usual potentials, and 2 to 4% with semicore ones, which free the next s and p shells. With either they were about 4% too small at O, and 3% too large at H. In four cells of amorphous InGaZnO₄, semicore potentials raised In's by 10%, Ga's by 9% and Zn's by 4%. No value here is corrected for that. In five defects' cells with the usual potentials, a cutoff of 600 eV or four k-points moved an element's in r²SCAN by under 1% on average. No larger cell was tried, and no second code has repeated a film. Against seven measured couplings of Zn, Ga and O in crystalline oxides and hydroxides, r²SCAN's median miss was 20%, which misses our bar of 15%, LAK's 20% and HSE06's 18%. r²SCAN's were 20 to 26% too small at three Ga, 43% at the one Zn, and up to 17% too large at three O. With semicore potentials, which we tried afterwards, its median miss was 18%. We found none at In or H, or in a film."], "members": [{"member": "cell 1, site 134, In 12 (4 O)", "note": "Its form is of a sort that in HSE06 is almost never as stable as charge +1, except in Ga-rich films with no In. Its form relaxes to another structure in HSE06.", "r²SCAN": 367.0, "LAK": 370.0, "HSE06": 387.0}, {"member": "cell 1, site 134, In 4 (4 O)", "note": "Its form is of a sort that in HSE06 is almost never as stable as charge +1, except in Ga-rich films with no In. Its form relaxes to another structure in HSE06.", "r²SCAN": 461.0, "LAK": 472.0, "HSE06": 485.0}, {"member": "cell 1, site 159, In 29 (4 O)", "note": "Its form is shallow in r²SCAN, and may ionise in a larger cell. Its form is of a sort that in HSE06 is almost never as stable as charge +1, except in Ga-rich films with no In.", "r²SCAN": 313.0, "LAK": 323.0, "HSE06": 342.0}, {"member": "cell 1, site 177, In 4 (3 O)", "note": "Its form is of a sort that in HSE06 is almost never as stable as charge +1, except in Ga-rich films with no In.", "r²SCAN": 331.0, "LAK": 342.0, "HSE06": 349.0}, {"member": "cell 2, site 101, In 19 (5 O)", "note": "Its form is shallow in r²SCAN, and may ionise in a larger cell. Its form lies over another that a wider search found at its site. Its form is of a sort that in HSE06 is almost never as stable as charge +1, except in Ga-rich films with no In. Its form relaxes to another structure in HSE06.", "r²SCAN": 271.0, "LAK": 276.0, "HSE06": 293.0}, {"member": "cell 2, site 104, In 19 (4 O)", "note": "Its form is of a sort that in HSE06 is almost never as stable as charge +1, except in Ga-rich films with no In.", "r²SCAN": 414.0, "LAK": 428.0, "HSE06": 438.0}, {"member": "cell 2, site 104, In 6 (4 O)", "note": "Its form is of a sort that in HSE06 is almost never as stable as charge +1, except in Ga-rich films with no In.", "r²SCAN": 133.0, "LAK": 130.0, "HSE06": 139.0}, {"member": "cell 2, site 110, In 24 (6 O)", "note": "Its form is shallow in r²SCAN, and may ionise in a larger cell. Its form leaves a lasting rearrangement of the film. Its form lies over another that a wider search found at its site. Its form is of a sort that in HSE06 is almost never as stable as charge +1, except in Ga-rich films with no In.", "r²SCAN": 272.0, "LAK": 282.0, "HSE06": 294.0}, {"member": "cell 2, site 110, In 43 (3 O)", "note": "Its form is shallow in r²SCAN, and may ionise in a larger cell. Its form leaves a lasting rearrangement of the film. Its form lies over another that a wider search found at its site. Its form is of a sort that in HSE06 is almost never as stable as charge +1, except in Ga-rich films with no In.", "r²SCAN": 192.0, "LAK": 201.0, "HSE06": 207.0}, {"member": "cell 2, site 149, In 34 (4 O)", "note": "Its form is of a sort that in HSE06 is almost never as stable as charge +1, except in Ga-rich films with no In.", "r²SCAN": 101.0, "LAK": 105.0, "HSE06": 109.0}, {"member": "cell 2, site 149, In 42 (5 O)", "note": "Its form is of a sort that in HSE06 is almost never as stable as charge +1, except in Ga-rich films with no In.", "r²SCAN": 155.0, "LAK": 163.0, "HSE06": 164.0}, {"member": "cell 3, site 110, In 30 (4 O)", "note": "Its form is shallow in r²SCAN, and may ionise in a larger cell. Its form lies over another that a wider search found at its site. Its form is of a sort that in HSE06 is almost never as stable as charge +1, except in Ga-rich films with no In. Its form relaxes to another structure in HSE06.", "r²SCAN": 309.0, "LAK": 318.0, "HSE06": 325.0}, {"member": "cell 3, site 124, In 26 (5 O)", "note": "Its form is shallow in r²SCAN, and may ionise in a larger cell. Its form leaves a lasting rearrangement of the film. Its form is of a sort that in HSE06 is almost never as stable as charge +1, except in Ga-rich films with no In.", "r²SCAN": 220.0, "LAK": 210.0, "HSE06": 228.0}, {"member": "cell 3, site 124, In 40 (4 O)", "note": "Its form is shallow in r²SCAN, and may ionise in a larger cell. Its form leaves a lasting rearrangement of the film. Its form is of a sort that in HSE06 is almost never as stable as charge +1, except in Ga-rich films with no In.", "r²SCAN": 312.0, "LAK": 331.0, "HSE06": 331.0}, {"member": "cell 3, site 146, In 0 (4 O)", "note": "Its form is shallow in r²SCAN, and may ionise in a larger cell. Its form is of a sort that in HSE06 is almost never as stable as charge +1, except in Ga-rich films with no In.", "r²SCAN": 218.0, "LAK": 220.0, "HSE06": 230.0}, {"member": "cell 3, site 81, In 41 (4 O)", "note": "Its form leaves a lasting rearrangement of the film. Its form is of a sort that in HSE06 is almost never as stable as charge +1, except in Ga-rich films with no In.", "r²SCAN": 366.0, "LAK": 378.0, "HSE06": 392.0}, {"member": "cell 3, site 81, In 7 (4 O)", "note": "Its form leaves a lasting rearrangement of the film. Its form is of a sort that in HSE06 is almost never as stable as charge +1, except in Ga-rich films with no In.", "r²SCAN": 345.0, "LAK": 349.0, "HSE06": 362.0}, {"member": "cell 4, site 168, In 36 (5 O)", "note": "Its form is shallow in r²SCAN, and may ionise in a larger cell. Its form leaves a lasting rearrangement of the film. Its form is of a sort that in HSE06 is almost never as stable as charge +1, except in Ga-rich films with no In.", "r²SCAN": 405.0, "LAK": 417.0, "HSE06": 433.0}, {"member": "cell 4, site 80, In 18 (3 O)", "note": "Its form is shallow in r²SCAN, and may ionise in a larger cell. Its form is of a sort that in HSE06 is almost never as stable as charge +1, except in Ga-rich films with no In. Its form relaxes to another structure in HSE06.", "r²SCAN": 257.0, "LAK": 271.0, "HSE06": 276.0}, {"member": "cell 4, site 85, In 18 (4 O)", "note": "Its form is shallow in r²SCAN, and may ionise in a larger cell. Its form is of a sort that in HSE06 is almost never as stable as charge +1, except in Ga-rich films with no In.", "r²SCAN": 377.0, "LAK": 389.0, "HSE06": 401.0}, {"member": "cell 4, site 85, In 19 (5 O)", "note": "Its form is shallow in r²SCAN, and may ionise in a larger cell. Its form is of a sort that in HSE06 is almost never as stable as charge +1, except in Ga-rich films with no In.", "r²SCAN": 350.0, "LAK": 353.0, "HSE06": 370.0}, {"member": "cell 4, site 86, In 18 (4 O)", "note": "Its form is of a sort that in HSE06 is almost never as stable as charge +1, except in Ga-rich films with no In.", "r²SCAN": 412.0, "LAK": 423.0, "HSE06": 438.0}, {"member": "cell 4, site 86, In 45 (4 O)", "note": "Its form is of a sort that in HSE06 is almost never as stable as charge +1, except in Ga-rich films with no In.", "r²SCAN": 205.0, "LAK": 195.0, "HSE06": 211.0}, {"member": "cell 5, site 123, In 3 (5 O)", "note": "Its form is shallow in r²SCAN, and may ionise in a larger cell. Its form leaves a lasting rearrangement of the film. Its form is of a sort that in HSE06 is almost never as stable as charge +1, except in Ga-rich films with no In.", "r²SCAN": 140.0, "LAK": 146.0, "HSE06": 146.0}, {"member": "cell 5, site 123, In 37 (4 O)", "note": "Its form is shallow in r²SCAN, and may ionise in a larger cell. Its form leaves a lasting rearrangement of the film. Its form is of a sort that in HSE06 is almost never as stable as charge +1, except in Ga-rich films with no In.", "r²SCAN": 59.0, "LAK": 70.0, "HSE06": 65.0}, {"member": "cell 5, site 131, In 2 (5 O)", "note": "Its form leaves a lasting rearrangement of the film. Its form is of a sort that in HSE06 is almost never as stable as charge +1, except in Ga-rich films with no In.", "r²SCAN": 229.0, "LAK": 246.0, "HSE06": 248.0}, {"member": "cell 5, site 131, In 43 (5 O)", "note": "Its form leaves a lasting rearrangement of the film. Its form is of a sort that in HSE06 is almost never as stable as charge +1, except in Ga-rich films with no In.", "r²SCAN": 209.0, "LAK": 221.0, "HSE06": 226.0}, {"member": "cell 5, site 160, In 12 (3 O)", "note": "Its form is shallow in r²SCAN, and may ionise in a larger cell. Its form is of a sort that in HSE06 is almost never as stable as charge +1, except in Ga-rich films with no In.", "r²SCAN": 470.0, "LAK": 483.0, "HSE06": 500.0}, {"member": "cell 5, site 170, In 9 (4 O)", "note": "Its form is shallow in r²SCAN, and may ionise in a larger cell. Its form leaves a lasting rearrangement of the film. Its form is of a sort that in HSE06 is almost never as stable as charge +1, except in Ga-rich films with no In.", "r²SCAN": 376.0, "LAK": 377.0, "HSE06": 393.0}, {"member": "cell 6, site 115, In 20 (4 O)", "note": "Its form is shallow in r²SCAN, and may ionise in a larger cell. Its form is of a sort that in HSE06 is almost never as stable as charge +1, except in Ga-rich films with no In.", "r²SCAN": 321.0, "LAK": 334.0, "HSE06": 346.0}, {"member": "cell 6, site 115, In 44 (5 O)", "note": "Its form is shallow in r²SCAN, and may ionise in a larger cell. Its form is of a sort that in HSE06 is almost never as stable as charge +1, except in Ga-rich films with no In.", "r²SCAN": 212.0, "LAK": 223.0, "HSE06": 231.0}, {"member": "cell 6, site 120, In 22 (4 O)", "note": "Its form leaves a lasting rearrangement of the film. Its form lies over another that a wider search found at its site. Its form is of a sort that in HSE06 is almost never as stable as charge +1, except in Ga-rich films with no In.", "r²SCAN": 354.0, "LAK": 366.0, "HSE06": 374.0}, {"member": "cell 6, site 120, from a search of the whole cell, In 20 (3 O)", "note": "Its form leaves a lasting rearrangement of the film. Its form is of a sort that in HSE06 is almost never as stable as charge +1, except in Ga-rich films with no In.", "r²SCAN": 373.0, "LAK": 388.0, "HSE06": 398.0}, {"member": "cell 6, site 120, from a search of the whole cell, In 44 (4 O)", "note": "Its form leaves a lasting rearrangement of the film. Its form is of a sort that in HSE06 is almost never as stable as charge +1, except in Ga-rich films with no In.", "r²SCAN": 229.0, "LAK": 233.0, "HSE06": 243.0}, {"member": "cell 6, site 137, In 29 (4 O)", "note": "Its form leaves a lasting rearrangement of the film. Its form lies over another that a wider search found at its site. Its form is of a sort that in HSE06 is almost never as stable as charge +1, except in Ga-rich films with no In.", "r²SCAN": 201.0, "LAK": 217.0, "HSE06": 218.0}, {"member": "cell 6, site 78, In 24 (4 O)", "note": "Its form leaves a lasting rearrangement of the film. Its form is of a sort that in HSE06 is almost never as stable as charge +1, except in Ga-rich films with no In.", "r²SCAN": 332.0, "LAK": 338.0, "HSE06": 350.0}, {"member": "cell 7, site 137, In 20 (4 O)", "note": "Its form is of a sort that in HSE06 is almost never as stable as charge +1, except in Ga-rich films with no In.", "r²SCAN": 232.0, "LAK": 246.0, "HSE06": 255.0}, {"member": "cell 7, site 147, In 15 (4 O)", "note": "Its form is shallow in r²SCAN, and may ionise in a larger cell. Its form is of a sort that in HSE06 is almost never as stable as charge +1, except in Ga-rich films with no In.", "r²SCAN": 188.0, "LAK": 189.0, "HSE06": 199.0}, {"member": "cell 7, site 147, In 42 (5 O)", "note": "Its form is shallow in r²SCAN, and may ionise in a larger cell. Its form is of a sort that in HSE06 is almost never as stable as charge +1, except in Ga-rich films with no In.", "r²SCAN": 217.0, "LAK": 234.0, "HSE06": 233.0}, {"member": "cell 7, site 161, In 3 (4 O)", "note": "Its form is of a sort that in HSE06 is almost never as stable as charge +1, except in Ga-rich films with no In.", "r²SCAN": 227.0, "LAK": 240.0, "HSE06": 243.0}, {"member": "cell 7, site 161, In 9 (3 O)", "note": "Its form is of a sort that in HSE06 is almost never as stable as charge +1, except in Ga-rich films with no In.", "r²SCAN": 230.0, "LAK": 239.0, "HSE06": 245.0}, {"member": "cell 7, site 164, In 16 (4 O)", "note": "Its form leaves a lasting rearrangement of the film. Its form is of a sort that in HSE06 is almost never as stable as charge +1, except in Ga-rich films with no In.", "r²SCAN": 120.0, "LAK": 129.0, "HSE06": 128.0}, {"member": "cell 7, site 164, In 5 (4 O)", "note": "Its form leaves a lasting rearrangement of the film. Its form is of a sort that in HSE06 is almost never as stable as charge +1, except in Ga-rich films with no In.", "r²SCAN": 195.0, "LAK": 215.0, "HSE06": 213.0}, {"member": "cell 8, site 142, In 1 (4 O)", "note": "Its form is shallow in r²SCAN, and may ionise in a larger cell. Its form leaves a lasting rearrangement of the film. Its form is of a sort that in HSE06 is almost never as stable as charge +1, except in Ga-rich films with no In.", "r²SCAN": 238.0, "LAK": 259.0, "HSE06": 259.0}, {"member": "cell 8, site 146, In 45 (3 O)", "note": "Its form is shallow in r²SCAN, and may ionise in a larger cell. Its form is of a sort that in HSE06 is almost never as stable as charge +1, except in Ga-rich films with no In.", "r²SCAN": 312.0, "LAK": 328.0, "HSE06": 334.0}, {"member": "cell 8, site 176, In 7 (3 O)", "note": "Its form leaves a lasting rearrangement of the film. Its form lies over another that a wider search found at its site. Its form is of a sort that in HSE06 is almost never as stable as charge +1, except in Ga-rich films with no In.", "r²SCAN": 352.0, "LAK": 355.0, "HSE06": 372.0}, {"member": "cell 8, site 99, In 2 (5 O)", "note": "Its form is of a sort that in HSE06 is almost never as stable as charge +1, except in Ga-rich films with no In.", "r²SCAN": 187.0, "LAK": 206.0, "HSE06": 203.0}, {"member": "cell 8, site 99, In 27 (5 O)", "note": "Its form is of a sort that in HSE06 is almost never as stable as charge +1, except in Ga-rich films with no In.", "r²SCAN": 196.0, "LAK": 210.0, "HSE06": 210.0}], "agreement": {"margin": 2.0, "all methods": {"on_each_member's_sign": {"agree": 48, "disagree": 0}, "on_each_pair's_order": {"agree": 1084, "disagree": 16, "too_close_to_tell": 28}}, "LAK against r²SCAN": {"on_each_member's_sign": {"agree": 48, "disagree": 0}, "on_each_pair's_order": {"agree": 1085, "disagree": 13, "too_close_to_tell": 30}, "mean_difference": 9.44, "mean_absolute_difference_as_percent_of_the_mean_size": 3.8, "mean_absolute_difference_in_changes_between_members_as_percent_of_their_mean_size": 6.8}, "HSE06 against r²SCAN": {"on_each_member's_sign": {"agree": 48, "disagree": 0}, "on_each_pair's_order": {"agree": 1097, "disagree": 4, "too_close_to_tell": 27}, "mean_difference": 17.7, "mean_absolute_difference_as_percent_of_the_mean_size": 6.6, "mean_absolute_difference_in_changes_between_members_as_percent_of_their_mean_size": 6.6}}}, {"quantity": "the size of ¹¹⁵In's C_Q at the most changed metal within 4 Å at charge +1, in MHz", "methods_and_checks": ["Plane-wave PAW DFT in VASP 6.6.1, with the potentials In_d, Ga_d_GW, Zn, O and H, at 450 eV, in a periodic amorphous cell of about 72 metal atoms, made self-consistent at the one k-point (¼, ¼, ¼). Each run begins with a rough one in PBEsol, which in a charged cell gives a BRMIX warning, as it starts from neutral atoms. Every run is a single point at a structure that r²SCAN relaxed in our DFT code, in a cell that a learned potential had quenched. A defect's structure is a minimum from a search about one site. It needn't be the lowest there, nor its charge the stable one. The cell has one defect for about 100 O, and a uniform background cancels any charge. Its O are matched to the perfect film's by the least movement, which also names any vacant site, and a distance from the defect is from the nearest of that site and its H. r²SCAN and LAK are meta-GGAs, and HSE06 is a screened hybrid. A quadrupole coupling, as NMR sees it, is C_Q = eQV_zz/h, where V_zz is the largest principal value in size of the electric field gradient at the nucleus, with the atoms at rest and no spin. η is that tensor's asymmetry, from 0 to 1, and near 1 the sign of C_Q means little. Q is 2.85783 for ²H, −25.58 for ¹⁷O, 772 for ¹¹⁵In, 107 for ⁷¹Ga and 122 for ⁶⁷Zn, in mb (Pyykkö, Mol. Phys. 116, 1328, 2018), the last good to 8%. The cores are frozen, so their polarisation is left out. The atoms described are any H, any hydroxyl's O, the nearest metal to any H on metal and, where electrons are trapped, the nearby metal or pair of metals whose spheres gain most s electrons in r²SCAN. Beside an H, those must also match the metals that hold the electrons in our DFT code. If that leaves no O or no metal, the most changed one is added, which is that within 4 Å whose 1s level the defect moves most, up or down. In, Ga and Zn count as bonded to O within 2.65, 2.35 and 2.5 Å, and to H within 2.45, 2.2 and 2.25, and H to O within 1.3. Against PySCF's r²SCAN with all electrons in 11 small molecules, the gradients at In, Ga and Zn were on average 10 to 12% too small with the usual potentials, and 2 to 4% with semicore ones, which free the next s and p shells. With either they were about 4% too small at O, and 3% too large at H. In four cells of amorphous InGaZnO₄, semicore potentials raised In's by 10%, Ga's by 9% and Zn's by 4%. No value here is corrected for that. In five defects' cells with the usual potentials, a cutoff of 600 eV or four k-points moved an element's in r²SCAN by under 1% on average. No larger cell was tried, and no second code has repeated a film. Against seven measured couplings of Zn, Ga and O in crystalline oxides and hydroxides, r²SCAN's median miss was 20%, which misses our bar of 15%, LAK's 20% and HSE06's 18%. r²SCAN's were 20 to 26% too small at three Ga, 43% at the one Zn, and up to 17% too large at three O. With semicore potentials, which we tried afterwards, its median miss was 18%. We found none at In or H, or in a film."], "members": [{"member": "cell 1, site 134, In 44 (6 O)", "note": "Its form leaves a lasting rearrangement of the film. Its form lies over another that a wider search found at its site.", "r²SCAN": 333.0, "LAK": 329.0, "HSE06": 354.0}, {"member": "cell 1, site 159, In 2 (5 O)", "note": "Its form leaves a lasting rearrangement of the film.", "r²SCAN": 169.0, "LAK": 166.0, "HSE06": 181.0}, {"member": "cell 1, site 177, In 34 (6 O)", "r²SCAN": 201.0, "LAK": 199.0, "HSE06": 213.0}, {"member": "cell 2, site 101, In 35 (6 O)", "r²SCAN": 142.0, "LAK": 141.0, "HSE06": 150.0}, {"member": "cell 2, site 110, In 7 (5 O)", "r²SCAN": 362.0, "LAK": 356.0, "HSE06": 380.0}, {"member": "cell 2, site 149, In 24 (6 O)", "r²SCAN": 233.0, "LAK": 230.0, "HSE06": 244.0}, {"member": "cell 3, site 124, In 11 (6 O)", "r²SCAN": 132.0, "LAK": 131.0, "HSE06": 139.0}, {"member": "cell 3, site 81, In 43 (6 O)", "r²SCAN": 292.0, "LAK": 289.0, "HSE06": 309.0}, {"member": "cell 4, site 168, In 20 (6 O)", "r²SCAN": 139.0, "LAK": 138.0, "HSE06": 144.0}, {"member": "cell 4, site 85, In 47 (6 O)", "r²SCAN": 141.0, "LAK": 140.0, "HSE06": 149.0}, {"member": "cell 4, site 86, In 1 (5 O)", "r²SCAN": 249.0, "LAK": 248.0, "HSE06": 262.0}, {"member": "cell 5, site 131, In 25 (5 O)", "r²SCAN": 217.0, "LAK": 215.0, "HSE06": 230.0}, {"member": "cell 6, site 120, In 2 (6 O)", "r²SCAN": 299.0, "LAK": 297.0, "HSE06": 315.0}, {"member": "cell 6, site 137, In 47 (6 O)", "r²SCAN": 126.0, "LAK": 125.0, "HSE06": 132.0}, {"member": "cell 7, site 147, In 10 (6 O)", "r²SCAN": 196.0, "LAK": 194.0, "HSE06": 206.0}, {"member": "cell 8, site 142, In 39 (6 O)", "r²SCAN": 52.0, "LAK": 53.0, "HSE06": 56.0}, {"member": "cell 8, site 146, In 30 (6 O)", "r²SCAN": 294.0, "LAK": 292.0, "HSE06": 307.0}, {"member": "cell 8, site 176, In 23 (6 O)", "r²SCAN": 180.0, "LAK": 177.0, "HSE06": 190.0}, {"member": "cell 8, site 99, In 18 (5 O)", "note": "Its form leaves a lasting rearrangement of the film.", "r²SCAN": 337.0, "LAK": 333.0, "HSE06": 353.0}], "agreement": {"margin": 2.0, "all methods": {"on_each_member's_sign": {"agree": 19, "disagree": 0}, "on_each_pair's_order": {"agree": 167, "disagree": 0, "too_close_to_tell": 4}}, "LAK against r²SCAN": {"on_each_member's_sign": {"agree": 19, "disagree": 0}, "on_each_pair's_order": {"agree": 168, "disagree": 0, "too_close_to_tell": 3}, "mean_difference": -2.16, "mean_absolute_difference_as_percent_of_the_mean_size": 1.1, "mean_absolute_difference_in_changes_between_members_as_percent_of_their_mean_size": 1.7}, "HSE06 against r²SCAN": {"on_each_member's_sign": {"agree": 19, "disagree": 0}, "on_each_pair's_order": {"agree": 167, "disagree": 0, "too_close_to_tell": 4}, "mean_difference": 11.6, "mean_absolute_difference_as_percent_of_the_mean_size": 5.4, "mean_absolute_difference_in_changes_between_members_as_percent_of_their_mean_size": 5.4}}}]}